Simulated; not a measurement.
{"series": "A free film of polar orthorhombic (Pca2₁) ZrO2 with (010) faces, 6 layers of cations thick, at its crystal's own lattice, with both faces ended alike", "what_changes": "the ending", "about": "These values are gathered from the members' own records, and the series may have further members that aren't given here. A pair of members is compared in the methods that have both. The methods disagree on it if two put it in opposite orders, each by more than any stated margin, and it's otherwise too close to tell if one is within that margin. Signs are counted likewise. A percentage is null where the mean size is within the margin. Agreement between methods doesn't show that they're right.", "quantities": [{"quantity": "the film's gap, in eV", "methods_and_checks": [{"for": ["bare"], "about": "Single points, in VASP unless another code is named, on r²SCAN+rVV10 structures that the learned potential PET-MAD searched, at 0 K with static nuclei. One-shot HSE06 is HSE06's energy and levels on r²SCAN+rVV10's orbitals, without self-consistency. The crystals' ionisation energies in HSE06, one-shot or self-consistent, against 9 from photoemission on oxides and GaN: 7% off on average (our mark is 10%), and 3 are too large in size; the changes between them are 71% off (mark 50%), and 24 of 27 go the right way. This missed our marks. A search with twice the effort, from another seed, found a lower form, by over 0.02 J/m², in 0 of 40 bare films that keep their phase. The largest gain was 0.00 J/m², or 0% of their mean surface energy. The records give the forms so found, but a film with no such start may have missed as much. One-shot gaps are wider than self-consistent ones by 10% in TiO2, 32% in CeO2, and within 5% of them in our other compounds that had both."}, {"for": ["1 × (H2O taken up) on each face", "2 × (H2O taken up) on each face", "3 × (H2O taken up) on each face", "4 × (H2O taken up) on each face", "1 × (HF taken up) on each face", "2 × (HF taken up) on each face", "1 × (HCl taken up) on each face", "2 × (HCl taken up) on each face", "1 × (NH3 taken up) on each face", "2 × (NH3 taken up) on each face", "1 × (O replaced by NH) on each face", "2 × (O replaced by NH) on each face"], "about": "Single points, in VASP unless another code is named, on r²SCAN+rVV10 structures that the learned potential PET-MAD searched, at 0 K with static nuclei. One-shot HSE06 is HSE06's energy and levels on r²SCAN+rVV10's orbitals, without self-consistency. The crystals' ionisation energies in HSE06, one-shot or self-consistent, against 9 from photoemission on oxides and GaN: 7% off on average (our mark is 10%), and 3 are too large in size; the changes between them are 71% off (mark 50%), and 24 of 27 go the right way. This missed our marks. A search with twice the effort, from another seed, found a lower form, by over 0.02 J/m², in 3 of 34 films with an ending or moved ions that keep their phase. The largest gain was 0.09 J/m², or 8% of their mean surface energy. The records give the forms so found, but a film with no such start may have missed as much. With hydrogen on the faces, the levels depend on which of several nearly tied arrangements is lowest. In 33 of our first 94 watered films with several forms, those within 0.1 eV of each other differed by over 0.5 eV in the vacuum's step, and by up to 1.9 eV, or 30% of an ionisation energy. One-shot gaps are wider than self-consistent ones by 10% in TiO2, 32% in CeO2, and within 5% of them in our other compounds that had both."}, {"for": ["1 × (O replaced by 2 F) on each face", "2 × (O replaced by 2 F) on each face", "1 × (3 O replaced by 2 N) on each face", "1 × (O added as a peroxide) on each face", "2 × (O added as a peroxide) on each face"], "about": "Single points, in VASP unless another code is named, on r²SCAN+rVV10 structures that the learned potential PET-MAD searched, at 0 K with static nuclei. One-shot HSE06 is HSE06's energy and levels on r²SCAN+rVV10's orbitals, without self-consistency. The crystals' ionisation energies in HSE06, one-shot or self-consistent, against 9 from photoemission on oxides and GaN: 7% off on average (our mark is 10%), and 3 are too large in size; the changes between them are 71% off (mark 50%), and 24 of 27 go the right way. This missed our marks. A search with twice the effort, from another seed, found a lower form, by over 0.02 J/m², in 3 of 34 films with an ending or moved ions that keep their phase. The largest gain was 0.09 J/m², or 8% of their mean surface energy. The records give the forms so found, but a film with no such start may have missed as much. One-shot gaps are wider than self-consistent ones by 10% in TiO2, 32% in CeO2, and within 5% of them in our other compounds that had both."}], "members": [{"member": "bare", "note": "A film that we count as having left this phase is 0.37 J/m² lower in r²SCAN+rVV10. Any faces with which it leaves its phase are passed over, so its faces needn't be those that it has at other thicknesses.", "r²SCAN+rVV10": 4.12, "one-shot HSE06": 5.27, "HSE06": 5.17}, {"member": "1 × (H2O taken up) on each face", "note": "The bare film that its change counts from is only metastable, 0.37 J/m² over one that has left the phase, in r²SCAN+rVV10.", "r²SCAN+rVV10": 4.38, "one-shot HSE06": 5.63, "HSE06": 5.52}, {"member": "2 × (H2O taken up) on each face", "note": "The bare film that its change counts from is only metastable, 0.37 J/m² over one that has left the phase, in r²SCAN+rVV10.", "r²SCAN+rVV10": 4.5, "one-shot HSE06": 5.74, "HSE06": 5.64}, {"member": "3 × (H2O taken up) on each face", "note": "The bare film that its change counts from is only metastable, 0.37 J/m² over one that has left the phase, in r²SCAN+rVV10. Some of its molecules are on no cation, and its levels depend on how those are turned, so they aren't compared."}, {"member": "4 × (H2O taken up) on each face", "note": "The bare film that its change counts from is only metastable, 0.37 J/m² over one that has left the phase, in r²SCAN+rVV10. Some of its molecules are on no cation, and its levels depend on how those are turned, so they aren't compared."}, {"member": "1 × (HF taken up) on each face", "note": "The bare film that its change counts from is only metastable, 0.37 J/m² over one that has left the phase, in r²SCAN+rVV10.", "r²SCAN+rVV10": 4.41, "one-shot HSE06": 5.66, "HSE06": 5.55}, {"member": "2 × (HF taken up) on each face", "note": "It lies on another cut of the crystal than the one that breaks the fewest bonds, on which it ended higher or left its phase. Like films may lie on either cut, and a difference between them can be mainly due to that. The bare film that its change counts from lies on another cut of the crystal, so that change includes rearranging the film from one cut to the other. The bare film that its change counts from is only metastable, 0.37 J/m² over one that has left the phase, in r²SCAN+rVV10.", "r²SCAN+rVV10": 4.48, "one-shot HSE06": 5.72, "HSE06": 5.63}, {"member": "1 × (HCl taken up) on each face", "note": "The bare film that its change counts from is only metastable, 0.37 J/m² over one that has left the phase, in r²SCAN+rVV10.", "r²SCAN+rVV10": 3.87, "one-shot HSE06": 5.02, "HSE06": 4.9}, {"member": "2 × (HCl taken up) on each face", "note": "The bare film that its change counts from is only metastable, 0.37 J/m² over one that has left the phase, in r²SCAN+rVV10.", "r²SCAN+rVV10": 3.76, "one-shot HSE06": 4.86, "HSE06": 4.68}, {"member": "1 × (NH3 taken up) on each face", "note": "The bare film that its change counts from is only metastable, 0.37 J/m² over one that has left the phase, in r²SCAN+rVV10.", "r²SCAN+rVV10": 4.24, "one-shot HSE06": 5.44, "HSE06": 5.34}, {"member": "2 × (NH3 taken up) on each face", "note": "The first empty level of the film lies so near the vacuum's that it may be a state of the vacuum. The bare film that its change counts from is only metastable, 0.37 J/m² over one that has left the phase, in r²SCAN+rVV10.", "r²SCAN+rVV10": 4.14, "one-shot HSE06": 4.78, "HSE06": 4.69}, {"member": "1 × (O replaced by 2 F) on each face", "note": "The bare film that its change counts from is only metastable, 0.37 J/m² over one that has left the phase, in r²SCAN+rVV10.", "r²SCAN+rVV10": 4.46, "one-shot HSE06": 5.69, "HSE06": 5.6}, {"member": "2 × (O replaced by 2 F) on each face", "note": "It lies on another cut of the crystal than the one that breaks the fewest bonds, on which it ended higher or left its phase. Like films may lie on either cut, and a difference between them can be mainly due to that. The bare film that its change counts from lies on another cut of the crystal, so that change includes rearranging the film from one cut to the other. The bare film that its change counts from is only metastable, 0.37 J/m² over one that has left the phase, in r²SCAN+rVV10.", "r²SCAN+rVV10": 4.46, "one-shot HSE06": 5.72, "HSE06": 5.61}, {"member": "1 × (O replaced by NH) on each face", "note": "A film that we count as having left this phase is 0.44 J/m² lower in r²SCAN+rVV10. Any faces with which it leaves its phase are passed over, so its faces needn't be those that it has at other thicknesses. The bare film that its change counts from is only metastable, 0.37 J/m² over one that has left the phase, in r²SCAN+rVV10.", "r²SCAN+rVV10": 2.9, "one-shot HSE06": 3.87, "HSE06": 3.78}, {"member": "2 × (O replaced by NH) on each face", "note": "The bare film that its change counts from is only metastable, 0.37 J/m² over one that has left the phase, in r²SCAN+rVV10.", "r²SCAN+rVV10": 3.67, "one-shot HSE06": 4.66, "HSE06": 4.6}, {"member": "1 × (3 O replaced by 2 N) on each face", "note": "The bare film that its change counts from is only metastable, 0.37 J/m² over one that has left the phase, in r²SCAN+rVV10.", "r²SCAN+rVV10": 2.7, "one-shot HSE06": 3.5, "HSE06": 3.43}, {"member": "1 × (O added as a peroxide) on each face", "note": "The bare film that its change counts from is only metastable, 0.37 J/m² over one that has left the phase, in r²SCAN+rVV10.", "r²SCAN+rVV10": 3.76, "one-shot HSE06": 5.12, "HSE06": 5.0}, {"member": "2 × (O added as a peroxide) on each face", "note": "The bare film that its change counts from is only metastable, 0.37 J/m² over one that has left the phase, in r²SCAN+rVV10.", "r²SCAN+rVV10": 3.08, "one-shot HSE06": 4.33, "HSE06": 4.13}], "agreement": {"margin": 0.05, "all methods": {"on_each_member's_sign": {"agree": 16, "disagree": 0}, "on_each_pair's_order": {"agree": 105, "disagree": 4, "too_close_to_tell": 11}}, "one-shot HSE06 against r²SCAN+rVV10": {"on_each_member's_sign": {"agree": 16, "disagree": 0}, "on_each_pair's_order": {"agree": 105, "disagree": 4, "too_close_to_tell": 11}, "mean_difference": 1.13, "mean_absolute_difference_as_percent_of_the_mean_size": 28.7, "mean_absolute_difference_in_changes_between_members_as_percent_of_their_mean_size": 30.5}, "HSE06 against r²SCAN+rVV10": {"on_each_member's_sign": {"agree": 16, "disagree": 0}, "on_each_pair's_order": {"agree": 105, "disagree": 3, "too_close_to_tell": 12}, "mean_difference": 1.02, "mean_absolute_difference_as_percent_of_the_mean_size": 26.0, "mean_absolute_difference_in_changes_between_members_as_percent_of_their_mean_size": 29.4}}}, {"quantity": "the crystal's ionisation energy through the film's faces, as their mean, in eV", "methods_and_checks": [{"for": ["bare"], "about": "Single points, in VASP unless another code is named, on r²SCAN+rVV10 structures that the learned potential PET-MAD searched, at 0 K with static nuclei. One-shot HSE06 is HSE06's energy and levels on r²SCAN+rVV10's orbitals, without self-consistency. The crystals' ionisation energies in HSE06, one-shot or self-consistent, against 9 from photoemission on oxides and GaN: 7% off on average (our mark is 10%), and 3 are too large in size; the changes between them are 71% off (mark 50%), and 24 of 27 go the right way. This missed our marks. A search with twice the effort, from another seed, found a lower form, by over 0.02 J/m², in 0 of 40 bare films that keep their phase. The largest gain was 0.00 J/m², or 0% of their mean surface energy. The records give the forms so found, but a film with no such start may have missed as much. One-shot gaps are wider than self-consistent ones by 10% in TiO2, 32% in CeO2, and within 5% of them in our other compounds that had both."}, {"for": ["1 × (H2O taken up) on each face", "2 × (H2O taken up) on each face", "3 × (H2O taken up) on each face", "4 × (H2O taken up) on each face", "1 × (HF taken up) on each face", "2 × (HF taken up) on each face", "1 × (HCl taken up) on each face", "2 × (HCl taken up) on each face", "1 × (NH3 taken up) on each face", "2 × (NH3 taken up) on each face", "1 × (O replaced by NH) on each face", "2 × (O replaced by NH) on each face"], "about": "Single points, in VASP unless another code is named, on r²SCAN+rVV10 structures that the learned potential PET-MAD searched, at 0 K with static nuclei. One-shot HSE06 is HSE06's energy and levels on r²SCAN+rVV10's orbitals, without self-consistency. The crystals' ionisation energies in HSE06, one-shot or self-consistent, against 9 from photoemission on oxides and GaN: 7% off on average (our mark is 10%), and 3 are too large in size; the changes between them are 71% off (mark 50%), and 24 of 27 go the right way. This missed our marks. A search with twice the effort, from another seed, found a lower form, by over 0.02 J/m², in 3 of 34 films with an ending or moved ions that keep their phase. The largest gain was 0.09 J/m², or 8% of their mean surface energy. The records give the forms so found, but a film with no such start may have missed as much. With hydrogen on the faces, the levels depend on which of several nearly tied arrangements is lowest. In 33 of our first 94 watered films with several forms, those within 0.1 eV of each other differed by over 0.5 eV in the vacuum's step, and by up to 1.9 eV, or 30% of an ionisation energy. One-shot gaps are wider than self-consistent ones by 10% in TiO2, 32% in CeO2, and within 5% of them in our other compounds that had both."}, {"for": ["1 × (O replaced by 2 F) on each face", "2 × (O replaced by 2 F) on each face", "1 × (3 O replaced by 2 N) on each face", "1 × (O added as a peroxide) on each face", "2 × (O added as a peroxide) on each face"], "about": "Single points, in VASP unless another code is named, on r²SCAN+rVV10 structures that the learned potential PET-MAD searched, at 0 K with static nuclei. One-shot HSE06 is HSE06's energy and levels on r²SCAN+rVV10's orbitals, without self-consistency. The crystals' ionisation energies in HSE06, one-shot or self-consistent, against 9 from photoemission on oxides and GaN: 7% off on average (our mark is 10%), and 3 are too large in size; the changes between them are 71% off (mark 50%), and 24 of 27 go the right way. This missed our marks. A search with twice the effort, from another seed, found a lower form, by over 0.02 J/m², in 3 of 34 films with an ending or moved ions that keep their phase. The largest gain was 0.09 J/m², or 8% of their mean surface energy. The records give the forms so found, but a film with no such start may have missed as much. One-shot gaps are wider than self-consistent ones by 10% in TiO2, 32% in CeO2, and within 5% of them in our other compounds that had both."}], "members": [{"member": "bare", "note": "A film that we count as having left this phase is 0.37 J/m² lower in r²SCAN+rVV10. Any faces with which it leaves its phase are passed over, so its faces needn't be those that it has at other thicknesses.", "r²SCAN+rVV10": 7.65, "one-shot HSE06": 8.4, "HSE06": 8.41}, {"member": "1 × (H2O taken up) on each face", "note": "The bare film that its change counts from is only metastable, 0.37 J/m² over one that has left the phase, in r²SCAN+rVV10.", "r²SCAN+rVV10": 6.91, "one-shot HSE06": 7.66, "HSE06": 7.71}, {"member": "2 × (H2O taken up) on each face", "note": "The bare film that its change counts from is only metastable, 0.37 J/m² over one that has left the phase, in r²SCAN+rVV10.", "r²SCAN+rVV10": 7.2, "one-shot HSE06": 7.95, "HSE06": 8.0}, {"member": "3 × (H2O taken up) on each face", "note": "The bare film that its change counts from is only metastable, 0.37 J/m² over one that has left the phase, in r²SCAN+rVV10. Some of its molecules are on no cation, and its levels depend on how those are turned, so they aren't compared."}, {"member": "4 × (H2O taken up) on each face", "note": "The bare film that its change counts from is only metastable, 0.37 J/m² over one that has left the phase, in r²SCAN+rVV10. Some of its molecules are on no cation, and its levels depend on how those are turned, so they aren't compared."}, {"member": "1 × (HF taken up) on each face", "note": "The bare film that its change counts from is only metastable, 0.37 J/m² over one that has left the phase, in r²SCAN+rVV10.", "r²SCAN+rVV10": 8.2, "one-shot HSE06": 8.95, "HSE06": 9.02}, {"member": "2 × (HF taken up) on each face", "note": "It lies on another cut of the crystal than the one that breaks the fewest bonds, on which it ended higher or left its phase. Like films may lie on either cut, and a difference between them can be mainly due to that. The bare film that its change counts from lies on another cut of the crystal, so that change includes rearranging the film from one cut to the other. The bare film that its change counts from is only metastable, 0.37 J/m² over one that has left the phase, in r²SCAN+rVV10.", "r²SCAN+rVV10": 6.96, "one-shot HSE06": 7.7, "HSE06": 7.71}, {"member": "1 × (HCl taken up) on each face", "note": "The bare film that its change counts from is only metastable, 0.37 J/m² over one that has left the phase, in r²SCAN+rVV10.", "r²SCAN+rVV10": 8.28, "one-shot HSE06": 9.03, "HSE06": 9.05}, {"member": "2 × (HCl taken up) on each face", "note": "The bare film that its change counts from is only metastable, 0.37 J/m² over one that has left the phase, in r²SCAN+rVV10.", "r²SCAN+rVV10": 8.73, "one-shot HSE06": 9.48, "HSE06": 9.53}, {"member": "1 × (NH3 taken up) on each face", "note": "The bare film that its change counts from is only metastable, 0.37 J/m² over one that has left the phase, in r²SCAN+rVV10.", "r²SCAN+rVV10": 5.67, "one-shot HSE06": 6.41, "HSE06": 6.38}, {"member": "2 × (NH3 taken up) on each face", "note": "The first empty level of the film lies so near the vacuum's that it may be a state of the vacuum. The bare film that its change counts from is only metastable, 0.37 J/m² over one that has left the phase, in r²SCAN+rVV10.", "r²SCAN+rVV10": 4.54, "one-shot HSE06": 5.29, "HSE06": 5.22}, {"member": "1 × (O replaced by 2 F) on each face", "note": "The bare film that its change counts from is only metastable, 0.37 J/m² over one that has left the phase, in r²SCAN+rVV10.", "r²SCAN+rVV10": 8.86, "one-shot HSE06": 9.61, "HSE06": 9.7}, {"member": "2 × (O replaced by 2 F) on each face", "note": "It lies on another cut of the crystal than the one that breaks the fewest bonds, on which it ended higher or left its phase. Like films may lie on either cut, and a difference between them can be mainly due to that. The bare film that its change counts from lies on another cut of the crystal, so that change includes rearranging the film from one cut to the other. The bare film that its change counts from is only metastable, 0.37 J/m² over one that has left the phase, in r²SCAN+rVV10.", "r²SCAN+rVV10": 8.08, "one-shot HSE06": 8.83, "HSE06": 8.88}, {"member": "1 × (O replaced by NH) on each face", "note": "A film that we count as having left this phase is 0.44 J/m² lower in r²SCAN+rVV10. Any faces with which it leaves its phase are passed over, so its faces needn't be those that it has at other thicknesses. The bare film that its change counts from is only metastable, 0.37 J/m² over one that has left the phase, in r²SCAN+rVV10.", "r²SCAN+rVV10": 6.81, "one-shot HSE06": 7.56, "HSE06": 7.56}, {"member": "2 × (O replaced by NH) on each face", "note": "The bare film that its change counts from is only metastable, 0.37 J/m² over one that has left the phase, in r²SCAN+rVV10.", "r²SCAN+rVV10": 6.19, "one-shot HSE06": 6.94, "HSE06": 6.88}, {"member": "1 × (3 O replaced by 2 N) on each face", "note": "The bare film that its change counts from is only metastable, 0.37 J/m² over one that has left the phase, in r²SCAN+rVV10.", "r²SCAN+rVV10": 6.02, "one-shot HSE06": 6.77, "HSE06": 6.63}, {"member": "1 × (O added as a peroxide) on each face", "note": "The bare film that its change counts from is only metastable, 0.37 J/m² over one that has left the phase, in r²SCAN+rVV10.", "r²SCAN+rVV10": 7.68, "one-shot HSE06": 8.43, "HSE06": 8.45}, {"member": "2 × (O added as a peroxide) on each face", "note": "The bare film that its change counts from is only metastable, 0.37 J/m² over one that has left the phase, in r²SCAN+rVV10.", "r²SCAN+rVV10": 9.31, "one-shot HSE06": 10.06, "HSE06": 10.24}], "agreement": {"margin": 0.05, "all methods": {"on_each_member's_sign": {"agree": 16, "disagree": 0}, "on_each_pair's_order": {"agree": 117, "disagree": 0, "too_close_to_tell": 3}}, "one-shot HSE06 against r²SCAN+rVV10": {"on_each_member's_sign": {"agree": 16, "disagree": 0}, "on_each_pair's_order": {"agree": 118, "disagree": 0, "too_close_to_tell": 2}, "mean_difference": 0.749, "mean_absolute_difference_as_percent_of_the_mean_size": 10.2, "mean_absolute_difference_in_changes_between_members_as_percent_of_their_mean_size": 0.2}, "HSE06 against r²SCAN+rVV10": {"on_each_member's_sign": {"agree": 16, "disagree": 0}, "on_each_pair's_order": {"agree": 117, "disagree": 0, "too_close_to_tell": 3}, "mean_difference": 0.767, "mean_absolute_difference_as_percent_of_the_mean_size": 10.5, "mean_absolute_difference_in_changes_between_members_as_percent_of_their_mean_size": 5.5}}}, {"quantity": "the mean surface stress, in N/m", "methods_and_checks": [{"for": ["bare"], "about": "Single points, in VASP unless another code is named, on r²SCAN+rVV10 structures that the learned potential PET-MAD searched, at 0 K with static nuclei. One-shot HSE06 is HSE06's energy and levels on r²SCAN+rVV10's orbitals, without self-consistency. It hasn't been checked against measurements. A search with twice the effort, from another seed, found a lower form, by over 0.02 J/m², in 0 of 40 bare films that keep their phase. The largest gain was 0.00 J/m², or 0% of their mean surface energy. The records give the forms so found, but a film with no such start may have missed as much."}, {"for": ["1 × (H2O taken up) on each face", "2 × (H2O taken up) on each face", "3 × (H2O taken up) on each face", "4 × (H2O taken up) on each face", "1 × (HF taken up) on each face", "2 × (HF taken up) on each face", "1 × (HCl taken up) on each face", "2 × (HCl taken up) on each face", "1 × (NH3 taken up) on each face", "2 × (NH3 taken up) on each face", "1 × (O replaced by 2 F) on each face", "2 × (O replaced by 2 F) on each face", "1 × (O replaced by NH) on each face", "2 × (O replaced by NH) on each face", "1 × (3 O replaced by 2 N) on each face", "1 × (O added as a peroxide) on each face", "2 × (O added as a peroxide) on each face"], "about": "Single points, in VASP unless another code is named, on r²SCAN+rVV10 structures that the learned potential PET-MAD searched, at 0 K with static nuclei. One-shot HSE06 is HSE06's energy and levels on r²SCAN+rVV10's orbitals, without self-consistency. It hasn't been checked against measurements. A search with twice the effort, from another seed, found a lower form, by over 0.02 J/m², in 3 of 34 films with an ending or moved ions that keep their phase. The largest gain was 0.09 J/m², or 8% of their mean surface energy. The records give the forms so found, but a film with no such start may have missed as much."}], "members": [{"member": "bare", "note": "A film that we count as having left this phase is 0.37 J/m² lower in r²SCAN+rVV10. Any faces with which it leaves its phase are passed over, so its faces needn't be those that it has at other thicknesses.", "r²SCAN+rVV10": -0.52}, {"member": "1 × (H2O taken up) on each face", "note": "The bare film that its change counts from is only metastable, 0.37 J/m² over one that has left the phase, in r²SCAN+rVV10.", "r²SCAN+rVV10": -0.85}, {"member": "2 × (H2O taken up) on each face", "note": "The bare film that its change counts from is only metastable, 0.37 J/m² over one that has left the phase, in r²SCAN+rVV10.", "r²SCAN+rVV10": -1.17}, {"member": "3 × (H2O taken up) on each face", "note": "The bare film that its change counts from is only metastable, 0.37 J/m² over one that has left the phase, in r²SCAN+rVV10. Some of its molecules are on no cation, and its levels depend on how those are turned, so they aren't compared.", "r²SCAN+rVV10": -0.89}, {"member": "4 × (H2O taken up) on each face", "note": "The bare film that its change counts from is only metastable, 0.37 J/m² over one that has left the phase, in r²SCAN+rVV10. Some of its molecules are on no cation, and its levels depend on how those are turned, so they aren't compared.", "r²SCAN+rVV10": -1.99}, {"member": "1 × (HF taken up) on each face", "note": "The bare film that its change counts from is only metastable, 0.37 J/m² over one that has left the phase, in r²SCAN+rVV10.", "r²SCAN+rVV10": -0.95}, {"member": "2 × (HF taken up) on each face", "note": "It lies on another cut of the crystal than the one that breaks the fewest bonds, on which it ended higher or left its phase. Like films may lie on either cut, and a difference between them can be mainly due to that. The bare film that its change counts from lies on another cut of the crystal, so that change includes rearranging the film from one cut to the other. The bare film that its change counts from is only metastable, 0.37 J/m² over one that has left the phase, in r²SCAN+rVV10.", "r²SCAN+rVV10": -0.08}, {"member": "1 × (HCl taken up) on each face", "note": "The bare film that its change counts from is only metastable, 0.37 J/m² over one that has left the phase, in r²SCAN+rVV10.", "r²SCAN+rVV10": -1.0}, {"member": "2 × (HCl taken up) on each face", "note": "The bare film that its change counts from is only metastable, 0.37 J/m² over one that has left the phase, in r²SCAN+rVV10.", "r²SCAN+rVV10": -1.69}, {"member": "1 × (NH3 taken up) on each face", "note": "The bare film that its change counts from is only metastable, 0.37 J/m² over one that has left the phase, in r²SCAN+rVV10.", "r²SCAN+rVV10": -0.61}, {"member": "2 × (NH3 taken up) on each face", "note": "The first empty level of the film lies so near the vacuum's that it may be a state of the vacuum. The bare film that its change counts from is only metastable, 0.37 J/m² over one that has left the phase, in r²SCAN+rVV10.", "r²SCAN+rVV10": -0.81}, {"member": "1 × (O replaced by 2 F) on each face", "note": "The bare film that its change counts from is only metastable, 0.37 J/m² over one that has left the phase, in r²SCAN+rVV10.", "r²SCAN+rVV10": -0.13}, {"member": "2 × (O replaced by 2 F) on each face", "note": "It lies on another cut of the crystal than the one that breaks the fewest bonds, on which it ended higher or left its phase. Like films may lie on either cut, and a difference between them can be mainly due to that. The bare film that its change counts from lies on another cut of the crystal, so that change includes rearranging the film from one cut to the other. The bare film that its change counts from is only metastable, 0.37 J/m² over one that has left the phase, in r²SCAN+rVV10.", "r²SCAN+rVV10": 0.66}, {"member": "1 × (O replaced by NH) on each face", "note": "A film that we count as having left this phase is 0.44 J/m² lower in r²SCAN+rVV10. Any faces with which it leaves its phase are passed over, so its faces needn't be those that it has at other thicknesses. The bare film that its change counts from is only metastable, 0.37 J/m² over one that has left the phase, in r²SCAN+rVV10.", "r²SCAN+rVV10": 3.31}, {"member": "2 × (O replaced by NH) on each face", "note": "The bare film that its change counts from is only metastable, 0.37 J/m² over one that has left the phase, in r²SCAN+rVV10.", "r²SCAN+rVV10": -3.05}, {"member": "1 × (3 O replaced by 2 N) on each face", "note": "The bare film that its change counts from is only metastable, 0.37 J/m² over one that has left the phase, in r²SCAN+rVV10.", "r²SCAN+rVV10": -4.54}, {"member": "1 × (O added as a peroxide) on each face", "note": "The bare film that its change counts from is only metastable, 0.37 J/m² over one that has left the phase, in r²SCAN+rVV10.", "r²SCAN+rVV10": 3.81}, {"member": "2 × (O added as a peroxide) on each face", "note": "The bare film that its change counts from is only metastable, 0.37 J/m² over one that has left the phase, in r²SCAN+rVV10.", "r²SCAN+rVV10": -0.9}]}, {"quantity": "the polar shift in the film's middle, as a percentage of the crystal's", "methods_and_checks": [{"for": ["bare"], "about": "Single points, in VASP unless another code is named, on r²SCAN+rVV10 structures that the learned potential PET-MAD searched, at 0 K with static nuclei. One-shot HSE06 is HSE06's energy and levels on r²SCAN+rVV10's orbitals, without self-consistency. It hasn't been checked against measurements. A search with twice the effort, from another seed, found a lower form, by over 0.02 J/m², in 0 of 40 bare films that keep their phase. The largest gain was 0.00 J/m², or 0% of their mean surface energy. The records give the forms so found, but a film with no such start may have missed as much."}, {"for": ["1 × (H2O taken up) on each face", "2 × (H2O taken up) on each face", "3 × (H2O taken up) on each face", "4 × (H2O taken up) on each face", "1 × (HF taken up) on each face", "2 × (HF taken up) on each face", "1 × (HCl taken up) on each face", "2 × (HCl taken up) on each face", "1 × (NH3 taken up) on each face", "2 × (NH3 taken up) on each face", "1 × (O replaced by NH) on each face", "2 × (O replaced by NH) on each face"], "about": "Single points, in VASP unless another code is named, on r²SCAN+rVV10 structures that the learned potential PET-MAD searched, at 0 K with static nuclei. One-shot HSE06 is HSE06's energy and levels on r²SCAN+rVV10's orbitals, without self-consistency. It hasn't been checked against measurements. A search with twice the effort, from another seed, found a lower form, by over 0.02 J/m², in 3 of 34 films with an ending or moved ions that keep their phase. The largest gain was 0.09 J/m², or 8% of their mean surface energy. The records give the forms so found, but a film with no such start may have missed as much. With hydrogen on the faces, the levels depend on which of several nearly tied arrangements is lowest. In 33 of our first 94 watered films with several forms, those within 0.1 eV of each other differed by over 0.5 eV in the vacuum's step, and by up to 1.9 eV, or 30% of an ionisation energy."}, {"for": ["1 × (O replaced by 2 F) on each face", "2 × (O replaced by 2 F) on each face", "1 × (3 O replaced by 2 N) on each face", "1 × (O added as a peroxide) on each face", "2 × (O added as a peroxide) on each face"], "about": "Single points, in VASP unless another code is named, on r²SCAN+rVV10 structures that the learned potential PET-MAD searched, at 0 K with static nuclei. One-shot HSE06 is HSE06's energy and levels on r²SCAN+rVV10's orbitals, without self-consistency. It hasn't been checked against measurements. A search with twice the effort, from another seed, found a lower form, by over 0.02 J/m², in 3 of 34 films with an ending or moved ions that keep their phase. The largest gain was 0.09 J/m², or 8% of their mean surface energy. The records give the forms so found, but a film with no such start may have missed as much."}], "members": [{"member": "bare", "note": "A film that we count as having left this phase is 0.37 J/m² lower in r²SCAN+rVV10. Any faces with which it leaves its phase are passed over, so its faces needn't be those that it has at other thicknesses.", "r²SCAN+rVV10": 105.0}, {"member": "1 × (H2O taken up) on each face", "note": "The bare film that its change counts from is only metastable, 0.37 J/m² over one that has left the phase, in r²SCAN+rVV10.", "r²SCAN+rVV10": 105.0}, {"member": "2 × (H2O taken up) on each face", "note": "The bare film that its change counts from is only metastable, 0.37 J/m² over one that has left the phase, in r²SCAN+rVV10.", "r²SCAN+rVV10": 106.0}, {"member": "3 × (H2O taken up) on each face", "note": "The bare film that its change counts from is only metastable, 0.37 J/m² over one that has left the phase, in r²SCAN+rVV10. Some of its molecules are on no cation, and its levels depend on how those are turned, so they aren't compared.", "r²SCAN+rVV10": 106.0}, {"member": "4 × (H2O taken up) on each face", "note": "The bare film that its change counts from is only metastable, 0.37 J/m² over one that has left the phase, in r²SCAN+rVV10. Some of its molecules are on no cation, and its levels depend on how those are turned, so they aren't compared.", "r²SCAN+rVV10": 105.0}, {"member": "1 × (HF taken up) on each face", "note": "The bare film that its change counts from is only metastable, 0.37 J/m² over one that has left the phase, in r²SCAN+rVV10.", "r²SCAN+rVV10": 105.0}, {"member": "2 × (HF taken up) on each face", "note": "It lies on another cut of the crystal than the one that breaks the fewest bonds, on which it ended higher or left its phase. Like films may lie on either cut, and a difference between them can be mainly due to that. The bare film that its change counts from lies on another cut of the crystal, so that change includes rearranging the film from one cut to the other. The bare film that its change counts from is only metastable, 0.37 J/m² over one that has left the phase, in r²SCAN+rVV10.", "r²SCAN+rVV10": 95.0}, {"member": "1 × (HCl taken up) on each face", "note": "The bare film that its change counts from is only metastable, 0.37 J/m² over one that has left the phase, in r²SCAN+rVV10.", "r²SCAN+rVV10": 104.0}, {"member": "2 × (HCl taken up) on each face", "note": "The bare film that its change counts from is only metastable, 0.37 J/m² over one that has left the phase, in r²SCAN+rVV10.", "r²SCAN+rVV10": 106.0}, {"member": "1 × (NH3 taken up) on each face", "note": "The bare film that its change counts from is only metastable, 0.37 J/m² over one that has left the phase, in r²SCAN+rVV10.", "r²SCAN+rVV10": 105.0}, {"member": "2 × (NH3 taken up) on each face", "note": "The first empty level of the film lies so near the vacuum's that it may be a state of the vacuum. The bare film that its change counts from is only metastable, 0.37 J/m² over one that has left the phase, in r²SCAN+rVV10.", "r²SCAN+rVV10": 105.0}, {"member": "1 × (O replaced by 2 F) on each face", "note": "The bare film that its change counts from is only metastable, 0.37 J/m² over one that has left the phase, in r²SCAN+rVV10.", "r²SCAN+rVV10": 105.0}, {"member": "2 × (O replaced by 2 F) on each face", "note": "It lies on another cut of the crystal than the one that breaks the fewest bonds, on which it ended higher or left its phase. Like films may lie on either cut, and a difference between them can be mainly due to that. The bare film that its change counts from lies on another cut of the crystal, so that change includes rearranging the film from one cut to the other. The bare film that its change counts from is only metastable, 0.37 J/m² over one that has left the phase, in r²SCAN+rVV10.", "r²SCAN+rVV10": 97.0}, {"member": "1 × (O replaced by NH) on each face", "note": "A film that we count as having left this phase is 0.44 J/m² lower in r²SCAN+rVV10. Any faces with which it leaves its phase are passed over, so its faces needn't be those that it has at other thicknesses. The bare film that its change counts from is only metastable, 0.37 J/m² over one that has left the phase, in r²SCAN+rVV10.", "r²SCAN+rVV10": 96.0}, {"member": "2 × (O replaced by NH) on each face", "note": "The bare film that its change counts from is only metastable, 0.37 J/m² over one that has left the phase, in r²SCAN+rVV10.", "r²SCAN+rVV10": 110.0}, {"member": "1 × (3 O replaced by 2 N) on each face", "note": "The bare film that its change counts from is only metastable, 0.37 J/m² over one that has left the phase, in r²SCAN+rVV10.", "r²SCAN+rVV10": 114.0}, {"member": "1 × (O added as a peroxide) on each face", "note": "The bare film that its change counts from is only metastable, 0.37 J/m² over one that has left the phase, in r²SCAN+rVV10.", "r²SCAN+rVV10": 94.0}, {"member": "2 × (O added as a peroxide) on each face", "note": "The bare film that its change counts from is only metastable, 0.37 J/m² over one that has left the phase, in r²SCAN+rVV10.", "r²SCAN+rVV10": 101.0}]}, {"quantity": "the mean surface energy of its two faces, against free H2O at 0 K, in J/m²", "methods_and_checks": ["Single points, in VASP unless another code is named, on r²SCAN+rVV10 structures that the learned potential PET-MAD searched, at 0 K with static nuclei. One-shot HSE06 is HSE06's energy and levels on r²SCAN+rVV10's orbitals, without self-consistency. r²SCAN+rVV10's adsorption energies of water, with no vibrations, against 10 heats measured on oxides' powders: 39% off on average (our mark is 25%), and 10 are too large in size; the changes between them are 59% off (mark 50%), and 26 of 33 go the right way. This missed our marks. r²SCAN+rVV10's adsorption energies of water and ammonia, with no vibrations, against 6 from thermal desorption off single faces of TiO2 and MgO: 24% off on average (our mark is 25%), and 5 are too large in size; the changes between them are 40% off (mark 50%), and 6 of 6 go the right way. This met our marks. r²SCAN+rVV10's surface energies with water, against 7 measured on powders: 62% off on average (our mark is 25%), and 0 are too large in size; the changes between them are 92% off (mark 50%), and 13 of 17 go the right way. This missed our marks. A search with twice the effort, from another seed, found a lower form, by over 0.02 J/m², in 3 of 34 films with an ending or moved ions that keep their phase. The largest gain was 0.09 J/m², or 8% of their mean surface energy. The records give the forms so found, but a film with no such start may have missed as much."], "members": [{"member": "1 × (H2O taken up) on each face", "note": "The bare film that its change counts from is only metastable, 0.37 J/m² over one that has left the phase, in r²SCAN+rVV10.", "r²SCAN+rVV10": 0.937, "r²SCAN": 0.788, "PBEsol": 0.675, "LDA": 0.656, "one-shot HSE06": 0.754, "HSE06": 0.75}, {"member": "2 × (H2O taken up) on each face", "note": "The bare film that its change counts from is only metastable, 0.37 J/m² over one that has left the phase, in r²SCAN+rVV10.", "r²SCAN+rVV10": -0.125, "r²SCAN": -0.162, "PBEsol": -0.174, "LDA": -0.453, "one-shot HSE06": -0.052, "HSE06": -0.056}, {"member": "3 × (H2O taken up) on each face", "note": "The bare film that its change counts from is only metastable, 0.37 J/m² over one that has left the phase, in r²SCAN+rVV10. Some of its molecules are on no cation, and its levels depend on how those are turned, so they aren't compared.", "r²SCAN+rVV10": -0.54, "r²SCAN": -0.509, "PBEsol": -0.564, "LDA": -1.021, "one-shot HSE06": -0.322, "HSE06": -0.331}, {"member": "4 × (H2O taken up) on each face", "note": "The bare film that its change counts from is only metastable, 0.37 J/m² over one that has left the phase, in r²SCAN+rVV10. Some of its molecules are on no cation, and its levels depend on how those are turned, so they aren't compared.", "r²SCAN+rVV10": -1.024, "r²SCAN": -0.919, "PBEsol": -1.071, "LDA": -1.791, "one-shot HSE06": -0.648, "HSE06": -0.661}], "agreement": {"margin": 0.02, "all methods": {"on_each_member's_sign": {"agree": 4, "disagree": 0}, "on_each_pair's_order": {"agree": 6, "disagree": 0}}, "r²SCAN against r²SCAN+rVV10": {"on_each_member's_sign": {"agree": 4, "disagree": 0}, "on_each_pair's_order": {"agree": 6, "disagree": 0}, "mean_difference": -0.0125, "mean_absolute_difference_as_percent_of_the_mean_size": 12.3, "mean_absolute_difference_in_changes_between_members_as_percent_of_their_mean_size": 13.2}, "PBEsol against r²SCAN+rVV10": {"on_each_member's_sign": {"agree": 4, "disagree": 0}, "on_each_pair's_order": {"agree": 6, "disagree": 0}, "mean_difference": -0.0955, "mean_absolute_difference_as_percent_of_the_mean_size": 14.5, "mean_absolute_difference_in_changes_between_members_as_percent_of_their_mean_size": 11.4}, "LDA against r²SCAN+rVV10": {"on_each_member's_sign": {"agree": 4, "disagree": 0}, "on_each_pair's_order": {"agree": 6, "disagree": 0}, "mean_difference": -0.464, "mean_absolute_difference_as_percent_of_the_mean_size": 70.7, "mean_absolute_difference_in_changes_between_members_as_percent_of_their_mean_size": 25.6}, "one-shot HSE06 against r²SCAN+rVV10": {"on_each_member's_sign": {"agree": 4, "disagree": 0}, "on_each_pair's_order": {"agree": 6, "disagree": 0}, "mean_difference": 0.121, "mean_absolute_difference_as_percent_of_the_mean_size": 32.4, "mean_absolute_difference_in_changes_between_members_as_percent_of_their_mean_size": 28.9}, "HSE06 against r²SCAN+rVV10": {"on_each_member's_sign": {"agree": 4, "disagree": 0}, "on_each_pair's_order": {"agree": 6, "disagree": 0}, "mean_difference": 0.113, "mean_absolute_difference_as_percent_of_the_mean_size": 31.5, "mean_absolute_difference_in_changes_between_members_as_percent_of_their_mean_size": 28.4}}}, {"quantity": "the film's energy over the compound's usual crystal, against free H2O at 0 K, in meV per cation", "methods_and_checks": ["Single points, in VASP unless another code is named, on r²SCAN+rVV10 structures that the learned potential PET-MAD searched, at 0 K with static nuclei. One-shot HSE06 is HSE06's energy and levels on r²SCAN+rVV10's orbitals, without self-consistency. r²SCAN+rVV10's adsorption energies of water, with no vibrations, against 10 heats measured on oxides' powders: 39% off on average (our mark is 25%), and 10 are too large in size; the changes between them are 59% off (mark 50%), and 26 of 33 go the right way. This missed our marks. r²SCAN+rVV10's adsorption energies of water and ammonia, with no vibrations, against 6 from thermal desorption off single faces of TiO2 and MgO: 24% off on average (our mark is 25%), and 5 are too large in size; the changes between them are 40% off (mark 50%), and 6 of 6 go the right way. This met our marks. r²SCAN+rVV10's surface energies with water, against 7 measured on powders: 62% off on average (our mark is 25%), and 0 are too large in size; the changes between them are 92% off (mark 50%), and 13 of 17 go the right way. This missed our marks. A search with twice the effort, from another seed, found a lower form, by over 0.02 J/m², in 3 of 34 films with an ending or moved ions that keep their phase. The largest gain was 0.09 J/m², or 8% of their mean surface energy. The records give the forms so found, but a film with no such start may have missed as much."], "members": [{"member": "1 × (H2O taken up) on each face", "note": "The bare film that its change counts from is only metastable, 0.37 J/m² over one that has left the phase, in r²SCAN+rVV10.", "r²SCAN+rVV10": 296.0, "r²SCAN": 269.8, "PBEsol": 240.5, "LDA": 223.1, "one-shot HSE06": 272.8, "HSE06": 271.9}, {"member": "2 × (H2O taken up) on each face", "note": "The bare film that its change counts from is only metastable, 0.37 J/m² over one that has left the phase, in r²SCAN+rVV10.", "r²SCAN+rVV10": 0.0, "r²SCAN": 4.8, "PBEsol": 3.7, "LDA": -86.4, "one-shot HSE06": 47.9, "HSE06": 47.1}, {"member": "3 × (H2O taken up) on each face", "note": "The bare film that its change counts from is only metastable, 0.37 J/m² over one that has left the phase, in r²SCAN+rVV10. Some of its molecules are on no cation, and its levels depend on how those are turned, so they aren't compared.", "r²SCAN+rVV10": -115.8, "r²SCAN": -92.0, "PBEsol": -105.1, "LDA": -244.7, "one-shot HSE06": -27.6, "HSE06": -29.7}, {"member": "4 × (H2O taken up) on each face", "note": "The bare film that its change counts from is only metastable, 0.37 J/m² over one that has left the phase, in r²SCAN+rVV10. Some of its molecules are on no cation, and its levels depend on how those are turned, so they aren't compared.", "r²SCAN+rVV10": -250.8, "r²SCAN": -206.5, "PBEsol": -246.4, "LDA": -459.5, "one-shot HSE06": -118.3, "HSE06": -121.6}], "agreement": {"margin": 3.0, "all methods": {"on_each_member's_sign": {"agree": 3, "disagree": 1}, "on_each_pair's_order": {"agree": 6, "disagree": 0}}, "r²SCAN against r²SCAN+rVV10": {"on_each_member's_sign": {"agree": 3, "disagree": 0, "too_close_to_tell": 1}, "on_each_pair's_order": {"agree": 6, "disagree": 0}, "mean_difference": 11.7, "mean_absolute_difference_as_percent_of_the_mean_size": 15.0, "mean_absolute_difference_in_changes_between_members_as_percent_of_their_mean_size": 13.1}, "PBEsol against r²SCAN+rVV10": {"on_each_member's_sign": {"agree": 3, "disagree": 0, "too_close_to_tell": 1}, "on_each_pair's_order": {"agree": 6, "disagree": 0}, "mean_difference": -9.17, "mean_absolute_difference_as_percent_of_the_mean_size": 11.2, "mean_absolute_difference_in_changes_between_members_as_percent_of_their_mean_size": 11.3}, "LDA against r²SCAN+rVV10": {"on_each_member's_sign": {"agree": 3, "disagree": 0, "too_close_to_tell": 1}, "on_each_pair's_order": {"agree": 6, "disagree": 0}, "mean_difference": -124.0, "mean_absolute_difference_as_percent_of_the_mean_size": 75.0, "mean_absolute_difference_in_changes_between_members_as_percent_of_their_mean_size": 25.6}, "one-shot HSE06 against r²SCAN+rVV10": {"on_each_member's_sign": {"agree": 3, "disagree": 0, "too_close_to_tell": 1}, "on_each_pair's_order": {"agree": 6, "disagree": 0}, "mean_difference": 61.4, "mean_absolute_difference_as_percent_of_the_mean_size": 44.0, "mean_absolute_difference_in_changes_between_members_as_percent_of_their_mean_size": 28.9}, "HSE06 against r²SCAN+rVV10": {"on_each_member's_sign": {"agree": 3, "disagree": 0, "too_close_to_tell": 1}, "on_each_pair's_order": {"agree": 6, "disagree": 0}, "mean_difference": 59.6, "mean_absolute_difference_as_percent_of_the_mean_size": 43.2, "mean_absolute_difference_in_changes_between_members_as_percent_of_their_mean_size": 28.4}}}, {"quantity": "the energy of the change from the bare film, against free H2O at 0 K, in eV for each (H2O taken up)", "methods_and_checks": ["Single points, in VASP unless another code is named, on r²SCAN+rVV10 structures that the learned potential PET-MAD searched, at 0 K with static nuclei. One-shot HSE06 is HSE06's energy and levels on r²SCAN+rVV10's orbitals, without self-consistency. r²SCAN+rVV10's adsorption energies of water, with no vibrations, against 10 heats measured on oxides' powders: 39% off on average (our mark is 25%), and 10 are too large in size; the changes between them are 59% off (mark 50%), and 26 of 33 go the right way. This missed our marks. r²SCAN+rVV10's adsorption energies of water and ammonia, with no vibrations, against 6 from thermal desorption off single faces of TiO2 and MgO: 24% off on average (our mark is 25%), and 5 are too large in size; the changes between them are 40% off (mark 50%), and 6 of 6 go the right way. This met our marks. r²SCAN+rVV10's surface energies with water, against 7 measured on powders: 62% off on average (our mark is 25%), and 0 are too large in size; the changes between them are 92% off (mark 50%), and 13 of 17 go the right way. This missed our marks. A search with twice the effort, from another seed, found a lower form, by over 0.02 J/m², in 3 of 34 films with an ending or moved ions that keep their phase. The largest gain was 0.09 J/m², or 8% of their mean surface energy. The records give the forms so found, but a film with no such start may have missed as much."], "members": [{"member": "1 × (H2O taken up) on each face", "note": "The bare film that its change counts from is only metastable, 0.37 J/m² over one that has left the phase, in r²SCAN+rVV10.", "r²SCAN+rVV10": -1.935, "r²SCAN": -1.797, "PBEsol": -1.731, "LDA": -2.13, "one-shot HSE06": -1.663, "HSE06": -1.665}, {"member": "2 × (H2O taken up) on each face", "note": "The bare film that its change counts from is only metastable, 0.37 J/m² over one that has left the phase, in r²SCAN+rVV10.", "r²SCAN+rVV10": -1.856, "r²SCAN": -1.694, "PBEsol": -1.576, "LDA": -1.994, "one-shot HSE06": -1.506, "HSE06": -1.507}, {"member": "3 × (H2O taken up) on each face", "note": "The bare film that its change counts from is only metastable, 0.37 J/m² over one that has left the phase, in r²SCAN+rVV10. Some of its molecules are on no cation, and its levels depend on how those are turned, so they aren't compared.", "r²SCAN+rVV10": -1.469, "r²SCAN": -1.323, "PBEsol": -1.268, "LDA": -1.646, "one-shot HSE06": -1.155, "HSE06": -1.158}, {"member": "4 × (H2O taken up) on each face", "note": "The bare film that its change counts from is only metastable, 0.37 J/m² over one that has left the phase, in r²SCAN+rVV10. Some of its molecules are on no cation, and its levels depend on how those are turned, so they aren't compared.", "r²SCAN+rVV10": -1.304, "r²SCAN": -1.164, "PBEsol": -1.163, "LDA": -1.557, "one-shot HSE06": -1.002, "HSE06": -1.007}], "agreement": {"margin": 0.03, "all methods": {"on_each_member's_sign": {"agree": 4, "disagree": 0}, "on_each_pair's_order": {"agree": 6, "disagree": 0}}, "r²SCAN against r²SCAN+rVV10": {"on_each_member's_sign": {"agree": 4, "disagree": 0}, "on_each_pair's_order": {"agree": 6, "disagree": 0}, "mean_difference": 0.147, "mean_absolute_difference_as_percent_of_the_mean_size": 8.9, "mean_absolute_difference_in_changes_between_members_as_percent_of_their_mean_size": 3.4}, "PBEsol against r²SCAN+rVV10": {"on_each_member's_sign": {"agree": 4, "disagree": 0}, "on_each_pair's_order": {"agree": 6, "disagree": 0}, "mean_difference": 0.207, "mean_absolute_difference_as_percent_of_the_mean_size": 12.6, "mean_absolute_difference_in_changes_between_members_as_percent_of_their_mean_size": 18.4}, "LDA against r²SCAN+rVV10": {"on_each_member's_sign": {"agree": 4, "disagree": 0}, "on_each_pair's_order": {"agree": 6, "disagree": 0}, "mean_difference": -0.191, "mean_absolute_difference_as_percent_of_the_mean_size": 11.6, "mean_absolute_difference_in_changes_between_members_as_percent_of_their_mean_size": 15.9}, "one-shot HSE06 against r²SCAN+rVV10": {"on_each_member's_sign": {"agree": 4, "disagree": 0}, "on_each_pair's_order": {"agree": 6, "disagree": 0}, "mean_difference": 0.31, "mean_absolute_difference_as_percent_of_the_mean_size": 18.9, "mean_absolute_difference_in_changes_between_members_as_percent_of_their_mean_size": 10.8}, "HSE06 against r²SCAN+rVV10": {"on_each_member's_sign": {"agree": 4, "disagree": 0}, "on_each_pair's_order": {"agree": 6, "disagree": 0}, "mean_difference": 0.307, "mean_absolute_difference_as_percent_of_the_mean_size": 18.7, "mean_absolute_difference_in_changes_between_members_as_percent_of_their_mean_size": 11.0}}}, {"quantity": "the mean surface energy of its two faces, against free HF at 0 K, in J/m²", "methods_and_checks": ["Single points, in VASP unless another code is named, on r²SCAN+rVV10 structures that the learned potential PET-MAD searched, at 0 K with static nuclei. One-shot HSE06 is HSE06's energy and levels on r²SCAN+rVV10's orbitals, without self-consistency. It hasn't been checked against measurements. A search with twice the effort, from another seed, found a lower form, by over 0.02 J/m², in 3 of 34 films with an ending or moved ions that keep their phase. The largest gain was 0.09 J/m², or 8% of their mean surface energy. The records give the forms so found, but a film with no such start may have missed as much."], "members": [{"member": "1 × (HF taken up) on each face", "note": "The bare film that its change counts from is only metastable, 0.37 J/m² over one that has left the phase, in r²SCAN+rVV10.", "r²SCAN+rVV10": 0.648, "r²SCAN": 0.479, "PBEsol": 0.424, "LDA": 0.442, "one-shot HSE06": 0.449, "HSE06": 0.444}, {"member": "2 × (HF taken up) on each face", "note": "It lies on another cut of the crystal than the one that breaks the fewest bonds, on which it ended higher or left its phase. Like films may lie on either cut, and a difference between them can be mainly due to that. The bare film that its change counts from lies on another cut of the crystal, so that change includes rearranging the film from one cut to the other. The bare film that its change counts from is only metastable, 0.37 J/m² over one that has left the phase, in r²SCAN+rVV10.", "r²SCAN+rVV10": -0.936, "r²SCAN": -1.028, "PBEsol": -0.874, "LDA": -1.111, "one-shot HSE06": -0.896, "HSE06": -0.9}], "agreement": {"margin": 0.02, "all methods": {"on_each_member's_sign": {"agree": 2, "disagree": 0}, "on_each_pair's_order": {"agree": 1, "disagree": 0}}, "r²SCAN against r²SCAN+rVV10": {"on_each_member's_sign": {"agree": 2, "disagree": 0}, "on_each_pair's_order": {"agree": 1, "disagree": 0}, "mean_difference": -0.131, "mean_absolute_difference_as_percent_of_the_mean_size": 16.5, "mean_absolute_difference_in_changes_between_members_as_percent_of_their_mean_size": 4.9}, "PBEsol against r²SCAN+rVV10": {"on_each_member's_sign": {"agree": 2, "disagree": 0}, "on_each_pair's_order": {"agree": 1, "disagree": 0}, "mean_difference": -0.081, "mean_absolute_difference_as_percent_of_the_mean_size": 18.1, "mean_absolute_difference_in_changes_between_members_as_percent_of_their_mean_size": 18.1}, "LDA against r²SCAN+rVV10": {"on_each_member's_sign": {"agree": 2, "disagree": 0}, "on_each_pair's_order": {"agree": 1, "disagree": 0}, "mean_difference": -0.19, "mean_absolute_difference_as_percent_of_the_mean_size": 24.1, "mean_absolute_difference_in_changes_between_members_as_percent_of_their_mean_size": 2.0}, "one-shot HSE06 against r²SCAN+rVV10": {"on_each_member's_sign": {"agree": 2, "disagree": 0}, "on_each_pair's_order": {"agree": 1, "disagree": 0}, "mean_difference": -0.0795, "mean_absolute_difference_as_percent_of_the_mean_size": 15.1, "mean_absolute_difference_in_changes_between_members_as_percent_of_their_mean_size": 15.1}, "HSE06 against r²SCAN+rVV10": {"on_each_member's_sign": {"agree": 2, "disagree": 0}, "on_each_pair's_order": {"agree": 1, "disagree": 0}, "mean_difference": -0.084, "mean_absolute_difference_as_percent_of_the_mean_size": 15.2, "mean_absolute_difference_in_changes_between_members_as_percent_of_their_mean_size": 15.2}}}, {"quantity": "the film's energy over the compound's usual crystal, against free HF at 0 K, in meV per cation", "methods_and_checks": ["Single points, in VASP unless another code is named, on r²SCAN+rVV10 structures that the learned potential PET-MAD searched, at 0 K with static nuclei. One-shot HSE06 is HSE06's energy and levels on r²SCAN+rVV10's orbitals, without self-consistency. It hasn't been checked against measurements. A search with twice the effort, from another seed, found a lower form, by over 0.02 J/m², in 3 of 34 films with an ending or moved ions that keep their phase. The largest gain was 0.09 J/m², or 8% of their mean surface energy. The records give the forms so found, but a film with no such start may have missed as much."], "members": [{"member": "1 × (HF taken up) on each face", "note": "The bare film that its change counts from is only metastable, 0.37 J/m² over one that has left the phase, in r²SCAN+rVV10.", "r²SCAN+rVV10": 215.5, "r²SCAN": 183.4, "PBEsol": 170.6, "LDA": 163.3, "one-shot HSE06": 187.5, "HSE06": 186.6}, {"member": "2 × (HF taken up) on each face", "note": "It lies on another cut of the crystal than the one that breaks the fewest bonds, on which it ended higher or left its phase. Like films may lie on either cut, and a difference between them can be mainly due to that. The bare film that its change counts from lies on another cut of the crystal, so that change includes rearranging the film from one cut to the other. The bare film that its change counts from is only metastable, 0.37 J/m² over one that has left the phase, in r²SCAN+rVV10.", "r²SCAN+rVV10": -226.4, "r²SCAN": -236.9, "PBEsol": -191.6, "LDA": -269.9, "one-shot HSE06": -187.4, "HSE06": -188.3}], "agreement": {"margin": 3.0, "all methods": {"on_each_member's_sign": {"agree": 2, "disagree": 0}, "on_each_pair's_order": {"agree": 1, "disagree": 0}}, "r²SCAN against r²SCAN+rVV10": {"on_each_member's_sign": {"agree": 2, "disagree": 0}, "on_each_pair's_order": {"agree": 1, "disagree": 0}, "mean_difference": -21.3, "mean_absolute_difference_as_percent_of_the_mean_size": 9.6, "mean_absolute_difference_in_changes_between_members_as_percent_of_their_mean_size": 4.9}, "PBEsol against r²SCAN+rVV10": {"on_each_member's_sign": {"agree": 2, "disagree": 0}, "on_each_pair's_order": {"agree": 1, "disagree": 0}, "mean_difference": -5.05, "mean_absolute_difference_as_percent_of_the_mean_size": 18.0, "mean_absolute_difference_in_changes_between_members_as_percent_of_their_mean_size": 18.0}, "LDA against r²SCAN+rVV10": {"on_each_member's_sign": {"agree": 2, "disagree": 0}, "on_each_pair's_order": {"agree": 1, "disagree": 0}, "mean_difference": -47.8, "mean_absolute_difference_as_percent_of_the_mean_size": 21.7, "mean_absolute_difference_in_changes_between_members_as_percent_of_their_mean_size": 2.0}, "one-shot HSE06 against r²SCAN+rVV10": {"on_each_member's_sign": {"agree": 2, "disagree": 0}, "on_each_pair's_order": {"agree": 1, "disagree": 0}, "mean_difference": 5.5, "mean_absolute_difference_as_percent_of_the_mean_size": 15.2, "mean_absolute_difference_in_changes_between_members_as_percent_of_their_mean_size": 15.2}, "HSE06 against r²SCAN+rVV10": {"on_each_member's_sign": {"agree": 2, "disagree": 0}, "on_each_pair's_order": {"agree": 1, "disagree": 0}, "mean_difference": 4.6, "mean_absolute_difference_as_percent_of_the_mean_size": 15.2, "mean_absolute_difference_in_changes_between_members_as_percent_of_their_mean_size": 15.2}}}, {"quantity": "the energy of the change from the bare film, against free HF at 0 K, in eV for each (HF taken up)", "methods_and_checks": ["Single points, in VASP unless another code is named, on r²SCAN+rVV10 structures that the learned potential PET-MAD searched, at 0 K with static nuclei. One-shot HSE06 is HSE06's energy and levels on r²SCAN+rVV10's orbitals, without self-consistency. It hasn't been checked against measurements. A search with twice the effort, from another seed, found a lower form, by over 0.02 J/m², in 3 of 34 films with an ending or moved ions that keep their phase. The largest gain was 0.09 J/m², or 8% of their mean surface energy. The records give the forms so found, but a film with no such start may have missed as much."], "members": [{"member": "1 × (HF taken up) on each face", "note": "The bare film that its change counts from is only metastable, 0.37 J/m² over one that has left the phase, in r²SCAN+rVV10.", "r²SCAN+rVV10": -2.418, "r²SCAN": -2.316, "PBEsol": -2.15, "LDA": -2.489, "one-shot HSE06": -2.175, "HSE06": -2.177}, {"member": "2 × (HF taken up) on each face", "note": "It lies on another cut of the crystal than the one that breaks the fewest bonds, on which it ended higher or left its phase. Like films may lie on either cut, and a difference between them can be mainly due to that. The bare film that its change counts from lies on another cut of the crystal, so that change includes rearranging the film from one cut to the other. The bare film that its change counts from is only metastable, 0.37 J/m² over one that has left the phase, in r²SCAN+rVV10.", "r²SCAN+rVV10": -2.535, "r²SCAN": -2.419, "PBEsol": -2.162, "LDA": -2.544, "one-shot HSE06": -2.212, "HSE06": -2.213}], "agreement": {"margin": 0.03, "all methods": {"on_each_member's_sign": {"agree": 2, "disagree": 0}, "on_each_pair's_order": {"agree": 0, "disagree": 0, "too_close_to_tell": 1}}, "r²SCAN against r²SCAN+rVV10": {"on_each_member's_sign": {"agree": 2, "disagree": 0}, "on_each_pair's_order": {"agree": 1, "disagree": 0}, "mean_difference": 0.109, "mean_absolute_difference_as_percent_of_the_mean_size": 4.4, "mean_absolute_difference_in_changes_between_members_as_percent_of_their_mean_size": 12.0}, "PBEsol against r²SCAN+rVV10": {"on_each_member's_sign": {"agree": 2, "disagree": 0}, "on_each_pair's_order": {"agree": 0, "disagree": 0, "too_close_to_tell": 1}, "mean_difference": 0.321, "mean_absolute_difference_as_percent_of_the_mean_size": 12.9, "mean_absolute_difference_in_changes_between_members_as_percent_of_their_mean_size": 89.7}, "LDA against r²SCAN+rVV10": {"on_each_member's_sign": {"agree": 2, "disagree": 0}, "on_each_pair's_order": {"agree": 1, "disagree": 0}, "mean_difference": -0.04, "mean_absolute_difference_as_percent_of_the_mean_size": 1.6, "mean_absolute_difference_in_changes_between_members_as_percent_of_their_mean_size": 53.0}, "one-shot HSE06 against r²SCAN+rVV10": {"on_each_member's_sign": {"agree": 2, "disagree": 0}, "on_each_pair's_order": {"agree": 1, "disagree": 0}, "mean_difference": 0.283, "mean_absolute_difference_as_percent_of_the_mean_size": 11.4, "mean_absolute_difference_in_changes_between_members_as_percent_of_their_mean_size": 68.4}, "HSE06 against r²SCAN+rVV10": {"on_each_member's_sign": {"agree": 2, "disagree": 0}, "on_each_pair's_order": {"agree": 1, "disagree": 0}, "mean_difference": 0.282, "mean_absolute_difference_as_percent_of_the_mean_size": 11.4, "mean_absolute_difference_in_changes_between_members_as_percent_of_their_mean_size": 69.2}}}, {"quantity": "the mean surface energy of its two faces, against free HCl at 0 K, in J/m²", "methods_and_checks": ["Single points, in VASP unless another code is named, on r²SCAN+rVV10 structures that the learned potential PET-MAD searched, at 0 K with static nuclei. One-shot HSE06 is HSE06's energy and levels on r²SCAN+rVV10's orbitals, without self-consistency. It hasn't been checked against measurements. A search with twice the effort, from another seed, found a lower form, by over 0.02 J/m², in 3 of 34 films with an ending or moved ions that keep their phase. The largest gain was 0.09 J/m², or 8% of their mean surface energy. The records give the forms so found, but a film with no such start may have missed as much."], "members": [{"member": "1 × (HCl taken up) on each face", "note": "The bare film that its change counts from is only metastable, 0.37 J/m² over one that has left the phase, in r²SCAN+rVV10.", "r²SCAN+rVV10": 0.781, "r²SCAN": 0.671, "PBEsol": 0.572, "LDA": 0.55, "one-shot HSE06": 0.638, "HSE06": 0.634}, {"member": "2 × (HCl taken up) on each face", "note": "The bare film that its change counts from is only metastable, 0.37 J/m² over one that has left the phase, in r²SCAN+rVV10.", "r²SCAN+rVV10": -0.318, "r²SCAN": -0.285, "PBEsol": -0.311, "LDA": -0.575, "one-shot HSE06": -0.189, "HSE06": -0.193}], "agreement": {"margin": 0.02, "all methods": {"on_each_member's_sign": {"agree": 2, "disagree": 0}, "on_each_pair's_order": {"agree": 1, "disagree": 0}}, "r²SCAN against r²SCAN+rVV10": {"on_each_member's_sign": {"agree": 2, "disagree": 0}, "on_each_pair's_order": {"agree": 1, "disagree": 0}, "mean_difference": -0.0385, "mean_absolute_difference_as_percent_of_the_mean_size": 13.0, "mean_absolute_difference_in_changes_between_members_as_percent_of_their_mean_size": 13.0}, "PBEsol against r²SCAN+rVV10": {"on_each_member's_sign": {"agree": 2, "disagree": 0}, "on_each_pair's_order": {"agree": 1, "disagree": 0}, "mean_difference": -0.101, "mean_absolute_difference_as_percent_of_the_mean_size": 19.7, "mean_absolute_difference_in_changes_between_members_as_percent_of_their_mean_size": 19.7}, "LDA against r²SCAN+rVV10": {"on_each_member's_sign": {"agree": 2, "disagree": 0}, "on_each_pair's_order": {"agree": 1, "disagree": 0}, "mean_difference": -0.244, "mean_absolute_difference_as_percent_of_the_mean_size": 44.4, "mean_absolute_difference_in_changes_between_members_as_percent_of_their_mean_size": 2.4}, "one-shot HSE06 against r²SCAN+rVV10": {"on_each_member's_sign": {"agree": 2, "disagree": 0}, "on_each_pair's_order": {"agree": 1, "disagree": 0}, "mean_difference": -0.007, "mean_absolute_difference_as_percent_of_the_mean_size": 24.7, "mean_absolute_difference_in_changes_between_members_as_percent_of_their_mean_size": 24.7}, "HSE06 against r²SCAN+rVV10": {"on_each_member's_sign": {"agree": 2, "disagree": 0}, "on_each_pair's_order": {"agree": 1, "disagree": 0}, "mean_difference": -0.011, "mean_absolute_difference_as_percent_of_the_mean_size": 24.7, "mean_absolute_difference_in_changes_between_members_as_percent_of_their_mean_size": 24.7}}}, {"quantity": "the film's energy over the compound's usual crystal, against free HCl at 0 K, in meV per cation", "methods_and_checks": ["Single points, in VASP unless another code is named, on r²SCAN+rVV10 structures that the learned potential PET-MAD searched, at 0 K with static nuclei. One-shot HSE06 is HSE06's energy and levels on r²SCAN+rVV10's orbitals, without self-consistency. It hasn't been checked against measurements. A search with twice the effort, from another seed, found a lower form, by over 0.02 J/m², in 3 of 34 films with an ending or moved ions that keep their phase. The largest gain was 0.09 J/m², or 8% of their mean surface energy. The records give the forms so found, but a film with no such start may have missed as much."], "members": [{"member": "1 × (HCl taken up) on each face", "note": "The bare film that its change counts from is only metastable, 0.37 J/m² over one that has left the phase, in r²SCAN+rVV10.", "r²SCAN+rVV10": 252.7, "r²SCAN": 237.0, "PBEsol": 211.7, "LDA": 193.6, "one-shot HSE06": 240.3, "HSE06": 239.4}, {"member": "2 × (HCl taken up) on each face", "note": "The bare film that its change counts from is only metastable, 0.37 J/m² over one that has left the phase, in r²SCAN+rVV10.", "r²SCAN+rVV10": -53.9, "r²SCAN": -29.6, "PBEsol": -34.6, "LDA": -120.3, "one-shot HSE06": 9.8, "HSE06": 8.8}], "agreement": {"margin": 3.0, "all methods": {"on_each_member's_sign": {"agree": 1, "disagree": 1}, "on_each_pair's_order": {"agree": 1, "disagree": 0}}, "r²SCAN against r²SCAN+rVV10": {"on_each_member's_sign": {"agree": 2, "disagree": 0}, "on_each_pair's_order": {"agree": 1, "disagree": 0}, "mean_difference": 4.3, "mean_absolute_difference_as_percent_of_the_mean_size": 13.0, "mean_absolute_difference_in_changes_between_members_as_percent_of_their_mean_size": 13.0}, "PBEsol against r²SCAN+rVV10": {"on_each_member's_sign": {"agree": 2, "disagree": 0}, "on_each_pair's_order": {"agree": 1, "disagree": 0}, "mean_difference": -10.9, "mean_absolute_difference_as_percent_of_the_mean_size": 19.7, "mean_absolute_difference_in_changes_between_members_as_percent_of_their_mean_size": 19.7}, "LDA against r²SCAN+rVV10": {"on_each_member's_sign": {"agree": 2, "disagree": 0}, "on_each_pair's_order": {"agree": 1, "disagree": 0}, "mean_difference": -62.8, "mean_absolute_difference_as_percent_of_the_mean_size": 40.9, "mean_absolute_difference_in_changes_between_members_as_percent_of_their_mean_size": 2.4}, "one-shot HSE06 against r²SCAN+rVV10": {"on_each_member's_sign": {"agree": 1, "disagree": 1}, "on_each_pair's_order": {"agree": 1, "disagree": 0}, "mean_difference": 25.7, "mean_absolute_difference_as_percent_of_the_mean_size": 24.8, "mean_absolute_difference_in_changes_between_members_as_percent_of_their_mean_size": 24.8}, "HSE06 against r²SCAN+rVV10": {"on_each_member's_sign": {"agree": 1, "disagree": 1}, "on_each_pair's_order": {"agree": 1, "disagree": 0}, "mean_difference": 24.7, "mean_absolute_difference_as_percent_of_the_mean_size": 24.8, "mean_absolute_difference_in_changes_between_members_as_percent_of_their_mean_size": 24.8}}}, {"quantity": "the energy of the change from the bare film, against free HCl at 0 K, in eV for each (HCl taken up)", "methods_and_checks": ["Single points, in VASP unless another code is named, on r²SCAN+rVV10 structures that the learned potential PET-MAD searched, at 0 K with static nuclei. One-shot HSE06 is HSE06's energy and levels on r²SCAN+rVV10's orbitals, without self-consistency. It hasn't been checked against measurements. A search with twice the effort, from another seed, found a lower form, by over 0.02 J/m², in 3 of 34 films with an ending or moved ions that keep their phase. The largest gain was 0.09 J/m², or 8% of their mean surface energy. The records give the forms so found, but a film with no such start may have missed as much."], "members": [{"member": "1 × (HCl taken up) on each face", "note": "The bare film that its change counts from is only metastable, 0.37 J/m² over one that has left the phase, in r²SCAN+rVV10.", "r²SCAN+rVV10": -2.195, "r²SCAN": -1.995, "PBEsol": -1.904, "LDA": -2.308, "one-shot HSE06": -1.858, "HSE06": -1.861}, {"member": "2 × (HCl taken up) on each face", "note": "The bare film that its change counts from is only metastable, 0.37 J/m² over one that has left the phase, in r²SCAN+rVV10.", "r²SCAN+rVV10": -2.017, "r²SCAN": -1.797, "PBEsol": -1.691, "LDA": -2.096, "one-shot HSE06": -1.621, "HSE06": -1.622}], "agreement": {"margin": 0.03, "all methods": {"on_each_member's_sign": {"agree": 2, "disagree": 0}, "on_each_pair's_order": {"agree": 1, "disagree": 0}}, "r²SCAN against r²SCAN+rVV10": {"on_each_member's_sign": {"agree": 2, "disagree": 0}, "on_each_pair's_order": {"agree": 1, "disagree": 0}, "mean_difference": 0.21, "mean_absolute_difference_as_percent_of_the_mean_size": 10.0, "mean_absolute_difference_in_changes_between_members_as_percent_of_their_mean_size": 11.2}, "PBEsol against r²SCAN+rVV10": {"on_each_member's_sign": {"agree": 2, "disagree": 0}, "on_each_pair's_order": {"agree": 1, "disagree": 0}, "mean_difference": 0.308, "mean_absolute_difference_as_percent_of_the_mean_size": 14.6, "mean_absolute_difference_in_changes_between_members_as_percent_of_their_mean_size": 19.7}, "LDA against r²SCAN+rVV10": {"on_each_member's_sign": {"agree": 2, "disagree": 0}, "on_each_pair's_order": {"agree": 1, "disagree": 0}, "mean_difference": -0.096, "mean_absolute_difference_as_percent_of_the_mean_size": 4.6, "mean_absolute_difference_in_changes_between_members_as_percent_of_their_mean_size": 19.1}, "one-shot HSE06 against r²SCAN+rVV10": {"on_each_member's_sign": {"agree": 2, "disagree": 0}, "on_each_pair's_order": {"agree": 1, "disagree": 0}, "mean_difference": 0.366, "mean_absolute_difference_as_percent_of_the_mean_size": 17.4, "mean_absolute_difference_in_changes_between_members_as_percent_of_their_mean_size": 33.1}, "HSE06 against r²SCAN+rVV10": {"on_each_member's_sign": {"agree": 2, "disagree": 0}, "on_each_pair's_order": {"agree": 1, "disagree": 0}, "mean_difference": 0.364, "mean_absolute_difference_as_percent_of_the_mean_size": 17.3, "mean_absolute_difference_in_changes_between_members_as_percent_of_their_mean_size": 34.3}}}, {"quantity": "the mean surface energy of its two faces, against free NH3 at 0 K, in J/m²", "methods_and_checks": ["Single points, in VASP unless another code is named, on r²SCAN+rVV10 structures that the learned potential PET-MAD searched, at 0 K with static nuclei. One-shot HSE06 is HSE06's energy and levels on r²SCAN+rVV10's orbitals, without self-consistency. r²SCAN+rVV10's adsorption energies of water, with no vibrations, against 10 heats measured on oxides' powders: 39% off on average (our mark is 25%), and 10 are too large in size; the changes between them are 59% off (mark 50%), and 26 of 33 go the right way. This missed our marks. r²SCAN+rVV10's adsorption energies of water and ammonia, with no vibrations, against 6 from thermal desorption off single faces of TiO2 and MgO: 24% off on average (our mark is 25%), and 5 are too large in size; the changes between them are 40% off (mark 50%), and 6 of 6 go the right way. This met our marks. r²SCAN+rVV10's surface energies with water, against 7 measured on powders: 62% off on average (our mark is 25%), and 0 are too large in size; the changes between them are 92% off (mark 50%), and 13 of 17 go the right way. This missed our marks. A search with twice the effort, from another seed, found a lower form, by over 0.02 J/m², in 3 of 34 films with an ending or moved ions that keep their phase. The largest gain was 0.09 J/m², or 8% of their mean surface energy. The records give the forms so found, but a film with no such start may have missed as much."], "members": [{"member": "1 × (NH3 taken up) on each face", "note": "The bare film that its change counts from is only metastable, 0.37 J/m² over one that has left the phase, in r²SCAN+rVV10.", "r²SCAN+rVV10": 1.143, "r²SCAN": 1.013, "PBEsol": 0.859, "LDA": 0.862, "one-shot HSE06": 0.981, "HSE06": 0.977}, {"member": "2 × (NH3 taken up) on each face", "note": "The first empty level of the film lies so near the vacuum's that it may be a state of the vacuum. The bare film that its change counts from is only metastable, 0.37 J/m² over one that has left the phase, in r²SCAN+rVV10.", "r²SCAN+rVV10": 0.467, "r²SCAN": 0.467, "PBEsol": 0.309, "LDA": 0.027, "one-shot HSE06": 0.58, "HSE06": 0.573}], "agreement": {"margin": 0.02, "all methods": {"on_each_member's_sign": {"agree": 2, "disagree": 0}, "on_each_pair's_order": {"agree": 1, "disagree": 0}}, "r²SCAN against r²SCAN+rVV10": {"on_each_member's_sign": {"agree": 2, "disagree": 0}, "on_each_pair's_order": {"agree": 1, "disagree": 0}, "mean_difference": -0.065, "mean_absolute_difference_as_percent_of_the_mean_size": 8.1, "mean_absolute_difference_in_changes_between_members_as_percent_of_their_mean_size": 19.2}, "PBEsol against r²SCAN+rVV10": {"on_each_member's_sign": {"agree": 2, "disagree": 0}, "on_each_pair's_order": {"agree": 1, "disagree": 0}, "mean_difference": -0.221, "mean_absolute_difference_as_percent_of_the_mean_size": 27.5, "mean_absolute_difference_in_changes_between_members_as_percent_of_their_mean_size": 18.6}, "LDA against r²SCAN+rVV10": {"on_each_member's_sign": {"agree": 2, "disagree": 0}, "on_each_pair's_order": {"agree": 1, "disagree": 0}, "mean_difference": -0.361, "mean_absolute_difference_as_percent_of_the_mean_size": 44.8, "mean_absolute_difference_in_changes_between_members_as_percent_of_their_mean_size": 23.5}, "one-shot HSE06 against r²SCAN+rVV10": {"on_each_member's_sign": {"agree": 2, "disagree": 0}, "on_each_pair's_order": {"agree": 1, "disagree": 0}, "mean_difference": -0.0245, "mean_absolute_difference_as_percent_of_the_mean_size": 17.1, "mean_absolute_difference_in_changes_between_members_as_percent_of_their_mean_size": 40.7}, "HSE06 against r²SCAN+rVV10": {"on_each_member's_sign": {"agree": 2, "disagree": 0}, "on_each_pair's_order": {"agree": 1, "disagree": 0}, "mean_difference": -0.03, "mean_absolute_difference_as_percent_of_the_mean_size": 16.9, "mean_absolute_difference_in_changes_between_members_as_percent_of_their_mean_size": 40.2}}}, {"quantity": "the film's energy over the compound's usual crystal, against free NH3 at 0 K, in meV per cation", "methods_and_checks": ["Single points, in VASP unless another code is named, on r²SCAN+rVV10 structures that the learned potential PET-MAD searched, at 0 K with static nuclei. One-shot HSE06 is HSE06's energy and levels on r²SCAN+rVV10's orbitals, without self-consistency. r²SCAN+rVV10's adsorption energies of water, with no vibrations, against 10 heats measured on oxides' powders: 39% off on average (our mark is 25%), and 10 are too large in size; the changes between them are 59% off (mark 50%), and 26 of 33 go the right way. This missed our marks. r²SCAN+rVV10's adsorption energies of water and ammonia, with no vibrations, against 6 from thermal desorption off single faces of TiO2 and MgO: 24% off on average (our mark is 25%), and 5 are too large in size; the changes between them are 40% off (mark 50%), and 6 of 6 go the right way. This met our marks. r²SCAN+rVV10's surface energies with water, against 7 measured on powders: 62% off on average (our mark is 25%), and 0 are too large in size; the changes between them are 92% off (mark 50%), and 13 of 17 go the right way. This missed our marks. A search with twice the effort, from another seed, found a lower form, by over 0.02 J/m², in 3 of 34 films with an ending or moved ions that keep their phase. The largest gain was 0.09 J/m², or 8% of their mean surface energy. The records give the forms so found, but a film with no such start may have missed as much."], "members": [{"member": "1 × (NH3 taken up) on each face", "note": "The bare film that its change counts from is only metastable, 0.37 J/m² over one that has left the phase, in r²SCAN+rVV10.", "r²SCAN+rVV10": 353.6, "r²SCAN": 332.5, "PBEsol": 292.0, "LDA": 280.6, "one-shot HSE06": 336.1, "HSE06": 335.0}, {"member": "2 × (NH3 taken up) on each face", "note": "The first empty level of the film lies so near the vacuum's that it may be a state of the vacuum. The bare film that its change counts from is only metastable, 0.37 J/m² over one that has left the phase, in r²SCAN+rVV10.", "r²SCAN+rVV10": 165.1, "r²SCAN": 180.1, "PBEsol": 138.5, "LDA": 47.6, "one-shot HSE06": 224.2, "HSE06": 222.5}], "agreement": {"margin": 3.0, "all methods": {"on_each_member's_sign": {"agree": 2, "disagree": 0}, "on_each_pair's_order": {"agree": 1, "disagree": 0}}, "r²SCAN against r²SCAN+rVV10": {"on_each_member's_sign": {"agree": 2, "disagree": 0}, "on_each_pair's_order": {"agree": 1, "disagree": 0}, "mean_difference": -3.05, "mean_absolute_difference_as_percent_of_the_mean_size": 7.0, "mean_absolute_difference_in_changes_between_members_as_percent_of_their_mean_size": 19.2}, "PBEsol against r²SCAN+rVV10": {"on_each_member's_sign": {"agree": 2, "disagree": 0}, "on_each_pair's_order": {"agree": 1, "disagree": 0}, "mean_difference": -44.1, "mean_absolute_difference_as_percent_of_the_mean_size": 17.0, "mean_absolute_difference_in_changes_between_members_as_percent_of_their_mean_size": 18.6}, "LDA against r²SCAN+rVV10": {"on_each_member's_sign": {"agree": 2, "disagree": 0}, "on_each_pair's_order": {"agree": 1, "disagree": 0}, "mean_difference": -95.2, "mean_absolute_difference_as_percent_of_the_mean_size": 36.7, "mean_absolute_difference_in_changes_between_members_as_percent_of_their_mean_size": 23.6}, "one-shot HSE06 against r²SCAN+rVV10": {"on_each_member's_sign": {"agree": 2, "disagree": 0}, "on_each_pair's_order": {"agree": 1, "disagree": 0}, "mean_difference": 20.8, "mean_absolute_difference_as_percent_of_the_mean_size": 14.8, "mean_absolute_difference_in_changes_between_members_as_percent_of_their_mean_size": 40.6}, "HSE06 against r²SCAN+rVV10": {"on_each_member's_sign": {"agree": 2, "disagree": 0}, "on_each_pair's_order": {"agree": 1, "disagree": 0}, "mean_difference": 19.4, "mean_absolute_difference_as_percent_of_the_mean_size": 14.7, "mean_absolute_difference_in_changes_between_members_as_percent_of_their_mean_size": 40.3}}}, {"quantity": "the energy of the change from the bare film, against free NH3 at 0 K, in eV for each (NH3 taken up)", "methods_and_checks": ["Single points, in VASP unless another code is named, on r²SCAN+rVV10 structures that the learned potential PET-MAD searched, at 0 K with static nuclei. One-shot HSE06 is HSE06's energy and levels on r²SCAN+rVV10's orbitals, without self-consistency. r²SCAN+rVV10's adsorption energies of water, with no vibrations, against 10 heats measured on oxides' powders: 39% off on average (our mark is 25%), and 10 are too large in size; the changes between them are 59% off (mark 50%), and 26 of 33 go the right way. This missed our marks. r²SCAN+rVV10's adsorption energies of water and ammonia, with no vibrations, against 6 from thermal desorption off single faces of TiO2 and MgO: 24% off on average (our mark is 25%), and 5 are too large in size; the changes between them are 40% off (mark 50%), and 6 of 6 go the right way. This met our marks. r²SCAN+rVV10's surface energies with water, against 7 measured on powders: 62% off on average (our mark is 25%), and 0 are too large in size; the changes between them are 92% off (mark 50%), and 13 of 17 go the right way. This missed our marks. A search with twice the effort, from another seed, found a lower form, by over 0.02 J/m², in 3 of 34 films with an ending or moved ions that keep their phase. The largest gain was 0.09 J/m², or 8% of their mean surface energy. The records give the forms so found, but a film with no such start may have missed as much."], "members": [{"member": "1 × (NH3 taken up) on each face", "note": "The bare film that its change counts from is only metastable, 0.37 J/m² over one that has left the phase, in r²SCAN+rVV10.", "r²SCAN+rVV10": -1.59, "r²SCAN": -1.421, "PBEsol": -1.422, "LDA": -1.786, "one-shot HSE06": -1.283, "HSE06": -1.287}, {"member": "2 × (NH3 taken up) on each face", "note": "The first empty level of the film lies so near the vacuum's that it may be a state of the vacuum. The bare film that its change counts from is only metastable, 0.37 J/m² over one that has left the phase, in r²SCAN+rVV10.", "r²SCAN+rVV10": -1.36, "r²SCAN": -1.168, "PBEsol": -1.171, "LDA": -1.592, "one-shot HSE06": -0.977, "HSE06": -0.981}], "agreement": {"margin": 0.03, "all methods": {"on_each_member's_sign": {"agree": 2, "disagree": 0}, "on_each_pair's_order": {"agree": 1, "disagree": 0}}, "r²SCAN against r²SCAN+rVV10": {"on_each_member's_sign": {"agree": 2, "disagree": 0}, "on_each_pair's_order": {"agree": 1, "disagree": 0}, "mean_difference": 0.181, "mean_absolute_difference_as_percent_of_the_mean_size": 12.2, "mean_absolute_difference_in_changes_between_members_as_percent_of_their_mean_size": 10.0}, "PBEsol against r²SCAN+rVV10": {"on_each_member's_sign": {"agree": 2, "disagree": 0}, "on_each_pair's_order": {"agree": 1, "disagree": 0}, "mean_difference": 0.179, "mean_absolute_difference_as_percent_of_the_mean_size": 12.1, "mean_absolute_difference_in_changes_between_members_as_percent_of_their_mean_size": 9.1}, "LDA against r²SCAN+rVV10": {"on_each_member's_sign": {"agree": 2, "disagree": 0}, "on_each_pair's_order": {"agree": 1, "disagree": 0}, "mean_difference": -0.214, "mean_absolute_difference_as_percent_of_the_mean_size": 14.5, "mean_absolute_difference_in_changes_between_members_as_percent_of_their_mean_size": 15.7}, "one-shot HSE06 against r²SCAN+rVV10": {"on_each_member's_sign": {"agree": 2, "disagree": 0}, "on_each_pair's_order": {"agree": 1, "disagree": 0}, "mean_difference": 0.345, "mean_absolute_difference_as_percent_of_the_mean_size": 23.4, "mean_absolute_difference_in_changes_between_members_as_percent_of_their_mean_size": 33.0}, "HSE06 against r²SCAN+rVV10": {"on_each_member's_sign": {"agree": 2, "disagree": 0}, "on_each_pair's_order": {"agree": 1, "disagree": 0}, "mean_difference": 0.341, "mean_absolute_difference_as_percent_of_the_mean_size": 23.1, "mean_absolute_difference_in_changes_between_members_as_percent_of_their_mean_size": 33.0}}}, {"quantity": "the mean surface energy of its two faces, against free HF and H2O at 0 K, in J/m²", "methods_and_checks": ["Single points, in VASP unless another code is named, on r²SCAN+rVV10 structures that the learned potential PET-MAD searched, at 0 K with static nuclei. One-shot HSE06 is HSE06's energy and levels on r²SCAN+rVV10's orbitals, without self-consistency. It hasn't been checked against measurements. A search with twice the effort, from another seed, found a lower form, by over 0.02 J/m², in 3 of 34 films with an ending or moved ions that keep their phase. The largest gain was 0.09 J/m², or 8% of their mean surface energy. The records give the forms so found, but a film with no such start may have missed as much."], "members": [{"member": "1 × (O replaced by 2 F) on each face", "note": "The bare film that its change counts from is only metastable, 0.37 J/m² over one that has left the phase, in r²SCAN+rVV10.", "r²SCAN+rVV10": 0.499, "r²SCAN": 0.306, "PBEsol": 0.322, "LDA": 0.397, "one-shot HSE06": 0.298, "HSE06": 0.294}, {"member": "2 × (O replaced by 2 F) on each face", "note": "It lies on another cut of the crystal than the one that breaks the fewest bonds, on which it ended higher or left its phase. Like films may lie on either cut, and a difference between them can be mainly due to that. The bare film that its change counts from lies on another cut of the crystal, so that change includes rearranging the film from one cut to the other. The bare film that its change counts from is only metastable, 0.37 J/m² over one that has left the phase, in r²SCAN+rVV10.", "r²SCAN+rVV10": -1.31, "r²SCAN": -1.449, "PBEsol": -1.201, "LDA": -1.354, "one-shot HSE06": -1.306, "HSE06": -1.311}], "agreement": {"margin": 0.02, "all methods": {"on_each_member's_sign": {"agree": 2, "disagree": 0}, "on_each_pair's_order": {"agree": 1, "disagree": 0}}, "r²SCAN against r²SCAN+rVV10": {"on_each_member's_sign": {"agree": 2, "disagree": 0}, "on_each_pair's_order": {"agree": 1, "disagree": 0}, "mean_difference": -0.166, "mean_absolute_difference_as_percent_of_the_mean_size": 18.4, "mean_absolute_difference_in_changes_between_members_as_percent_of_their_mean_size": 3.0}, "PBEsol against r²SCAN+rVV10": {"on_each_member's_sign": {"agree": 2, "disagree": 0}, "on_each_pair's_order": {"agree": 1, "disagree": 0}, "mean_difference": -0.034, "mean_absolute_difference_as_percent_of_the_mean_size": 15.8, "mean_absolute_difference_in_changes_between_members_as_percent_of_their_mean_size": 15.8}, "LDA against r²SCAN+rVV10": {"on_each_member's_sign": {"agree": 2, "disagree": 0}, "on_each_pair's_order": {"agree": 1, "disagree": 0}, "mean_difference": -0.073, "mean_absolute_difference_as_percent_of_the_mean_size": 8.1, "mean_absolute_difference_in_changes_between_members_as_percent_of_their_mean_size": 3.2}, "one-shot HSE06 against r²SCAN+rVV10": {"on_each_member's_sign": {"agree": 2, "disagree": 0}, "on_each_pair's_order": {"agree": 1, "disagree": 0}, "mean_difference": -0.0985, "mean_absolute_difference_as_percent_of_the_mean_size": 11.3, "mean_absolute_difference_in_changes_between_members_as_percent_of_their_mean_size": 11.3}, "HSE06 against r²SCAN+rVV10": {"on_each_member's_sign": {"agree": 2, "disagree": 0}, "on_each_pair's_order": {"agree": 1, "disagree": 0}, "mean_difference": -0.103, "mean_absolute_difference_as_percent_of_the_mean_size": 11.4, "mean_absolute_difference_in_changes_between_members_as_percent_of_their_mean_size": 11.3}}}, {"quantity": "the film's energy over the compound's usual crystal, against free HF and H2O at 0 K, in meV per cation", "methods_and_checks": ["Single points, in VASP unless another code is named, on r²SCAN+rVV10 structures that the learned potential PET-MAD searched, at 0 K with static nuclei. One-shot HSE06 is HSE06's energy and levels on r²SCAN+rVV10's orbitals, without self-consistency. It hasn't been checked against measurements. A search with twice the effort, from another seed, found a lower form, by over 0.02 J/m², in 3 of 34 films with an ending or moved ions that keep their phase. The largest gain was 0.09 J/m², or 8% of their mean surface energy. The records give the forms so found, but a film with no such start may have missed as much."], "members": [{"member": "1 × (O replaced by 2 F) on each face", "note": "The bare film that its change counts from is only metastable, 0.37 J/m² over one that has left the phase, in r²SCAN+rVV10.", "r²SCAN+rVV10": 173.9, "r²SCAN": 135.4, "PBEsol": 142.0, "LDA": 151.0, "one-shot HSE06": 145.6, "HSE06": 144.6}, {"member": "2 × (O replaced by 2 F) on each face", "note": "It lies on another cut of the crystal than the one that breaks the fewest bonds, on which it ended higher or left its phase. Like films may lie on either cut, and a difference between them can be mainly due to that. The bare film that its change counts from lies on another cut of the crystal, so that change includes rearranging the film from one cut to the other. The bare film that its change counts from is only metastable, 0.37 J/m² over one that has left the phase, in r²SCAN+rVV10.", "r²SCAN+rVV10": -330.5, "r²SCAN": -354.3, "PBEsol": -282.6, "LDA": -337.6, "one-shot HSE06": -302.0, "HSE06": -303.0}], "agreement": {"margin": 3.0, "all methods": {"on_each_member's_sign": {"agree": 2, "disagree": 0}, "on_each_pair's_order": {"agree": 1, "disagree": 0}}, "r²SCAN against r²SCAN+rVV10": {"on_each_member's_sign": {"agree": 2, "disagree": 0}, "on_each_pair's_order": {"agree": 1, "disagree": 0}, "mean_difference": -31.2, "mean_absolute_difference_as_percent_of_the_mean_size": 12.4, "mean_absolute_difference_in_changes_between_members_as_percent_of_their_mean_size": 2.9}, "PBEsol against r²SCAN+rVV10": {"on_each_member's_sign": {"agree": 2, "disagree": 0}, "on_each_pair's_order": {"agree": 1, "disagree": 0}, "mean_difference": 8.0, "mean_absolute_difference_as_percent_of_the_mean_size": 15.8, "mean_absolute_difference_in_changes_between_members_as_percent_of_their_mean_size": 15.8}, "LDA against r²SCAN+rVV10": {"on_each_member's_sign": {"agree": 2, "disagree": 0}, "on_each_pair's_order": {"agree": 1, "disagree": 0}, "mean_difference": -15.0, "mean_absolute_difference_as_percent_of_the_mean_size": 5.9, "mean_absolute_difference_in_changes_between_members_as_percent_of_their_mean_size": 3.1}, "one-shot HSE06 against r²SCAN+rVV10": {"on_each_member's_sign": {"agree": 2, "disagree": 0}, "on_each_pair's_order": {"agree": 1, "disagree": 0}, "mean_difference": 0.1, "mean_absolute_difference_as_percent_of_the_mean_size": 11.3, "mean_absolute_difference_in_changes_between_members_as_percent_of_their_mean_size": 11.3}, "HSE06 against r²SCAN+rVV10": {"on_each_member's_sign": {"agree": 2, "disagree": 0}, "on_each_pair's_order": {"agree": 1, "disagree": 0}, "mean_difference": -0.9, "mean_absolute_difference_as_percent_of_the_mean_size": 11.3, "mean_absolute_difference_in_changes_between_members_as_percent_of_their_mean_size": 11.3}}}, {"quantity": "the energy of the change from the bare film, against free HF and H2O at 0 K, in eV for each (O replaced by 2 F)", "methods_and_checks": ["Single points, in VASP unless another code is named, on r²SCAN+rVV10 structures that the learned potential PET-MAD searched, at 0 K with static nuclei. One-shot HSE06 is HSE06's energy and levels on r²SCAN+rVV10's orbitals, without self-consistency. It hasn't been checked against measurements. A search with twice the effort, from another seed, found a lower form, by over 0.02 J/m², in 3 of 34 films with an ending or moved ions that keep their phase. The largest gain was 0.09 J/m², or 8% of their mean surface energy. The records give the forms so found, but a film with no such start may have missed as much."], "members": [{"member": "1 × (O replaced by 2 F) on each face", "note": "The bare film that its change counts from is only metastable, 0.37 J/m² over one that has left the phase, in r²SCAN+rVV10.", "r²SCAN+rVV10": -2.668, "r²SCAN": -2.604, "PBEsol": -2.322, "LDA": -2.563, "one-shot HSE06": -2.426, "HSE06": -2.429}, {"member": "2 × (O replaced by 2 F) on each face", "note": "It lies on another cut of the crystal than the one that breaks the fewest bonds, on which it ended higher or left its phase. Like films may lie on either cut, and a difference between them can be mainly due to that. The bare film that its change counts from lies on another cut of the crystal, so that change includes rearranging the film from one cut to the other. The bare film that its change counts from is only metastable, 0.37 J/m² over one that has left the phase, in r²SCAN+rVV10.", "r²SCAN+rVV10": -2.847, "r²SCAN": -2.771, "PBEsol": -2.435, "LDA": -2.747, "one-shot HSE06": -2.556, "HSE06": -2.558}], "agreement": {"margin": 0.03, "all methods": {"on_each_member's_sign": {"agree": 2, "disagree": 0}, "on_each_pair's_order": {"agree": 1, "disagree": 0}}, "r²SCAN against r²SCAN+rVV10": {"on_each_member's_sign": {"agree": 2, "disagree": 0}, "on_each_pair's_order": {"agree": 1, "disagree": 0}, "mean_difference": 0.07, "mean_absolute_difference_as_percent_of_the_mean_size": 2.5, "mean_absolute_difference_in_changes_between_members_as_percent_of_their_mean_size": 6.7}, "PBEsol against r²SCAN+rVV10": {"on_each_member's_sign": {"agree": 2, "disagree": 0}, "on_each_pair's_order": {"agree": 1, "disagree": 0}, "mean_difference": 0.379, "mean_absolute_difference_as_percent_of_the_mean_size": 13.7, "mean_absolute_difference_in_changes_between_members_as_percent_of_their_mean_size": 36.9}, "LDA against r²SCAN+rVV10": {"on_each_member's_sign": {"agree": 2, "disagree": 0}, "on_each_pair's_order": {"agree": 1, "disagree": 0}, "mean_difference": 0.103, "mean_absolute_difference_as_percent_of_the_mean_size": 3.7, "mean_absolute_difference_in_changes_between_members_as_percent_of_their_mean_size": 2.8}, "one-shot HSE06 against r²SCAN+rVV10": {"on_each_member's_sign": {"agree": 2, "disagree": 0}, "on_each_pair's_order": {"agree": 1, "disagree": 0}, "mean_difference": 0.266, "mean_absolute_difference_as_percent_of_the_mean_size": 9.7, "mean_absolute_difference_in_changes_between_members_as_percent_of_their_mean_size": 27.4}, "HSE06 against r²SCAN+rVV10": {"on_each_member's_sign": {"agree": 2, "disagree": 0}, "on_each_pair's_order": {"agree": 1, "disagree": 0}, "mean_difference": 0.264, "mean_absolute_difference_as_percent_of_the_mean_size": 9.6, "mean_absolute_difference_in_changes_between_members_as_percent_of_their_mean_size": 27.9}}}, {"quantity": "the mean surface energy of its two faces, against free NH3 and H2O at 0 K, in J/m²", "methods_and_checks": ["Single points, in VASP unless another code is named, on r²SCAN+rVV10 structures that the learned potential PET-MAD searched, at 0 K with static nuclei. One-shot HSE06 is HSE06's energy and levels on r²SCAN+rVV10's orbitals, without self-consistency. It hasn't been checked against measurements. A search with twice the effort, from another seed, found a lower form, by over 0.02 J/m², in 3 of 34 films with an ending or moved ions that keep their phase. The largest gain was 0.09 J/m², or 8% of their mean surface energy. The records give the forms so found, but a film with no such start may have missed as much."], "members": [{"member": "1 × (O replaced by NH) on each face", "note": "A film that we count as having left this phase is 0.44 J/m² lower in r²SCAN+rVV10. Any faces with which it leaves its phase are passed over, so its faces needn't be those that it has at other thicknesses. The bare film that its change counts from is only metastable, 0.37 J/m² over one that has left the phase, in r²SCAN+rVV10.", "r²SCAN+rVV10": 2.834, "r²SCAN": 2.593, "PBEsol": 2.495, "LDA": 2.793, "one-shot HSE06": 2.45, "HSE06": 2.452}, {"member": "2 × (O replaced by NH) on each face", "note": "The bare film that its change counts from is only metastable, 0.37 J/m² over one that has left the phase, in r²SCAN+rVV10.", "r²SCAN+rVV10": 3.193, "r²SCAN": 2.998, "PBEsol": 2.663, "LDA": 2.854, "one-shot HSE06": 2.75, "HSE06": 2.749}, {"member": "1 × (3 O replaced by 2 N) on each face", "note": "The bare film that its change counts from is only metastable, 0.37 J/m² over one that has left the phase, in r²SCAN+rVV10.", "r²SCAN+rVV10": 5.098, "r²SCAN": 4.819, "PBEsol": 4.331, "LDA": 4.762, "one-shot HSE06": 4.423, "HSE06": 4.425}], "agreement": {"margin": 0.02, "all methods": {"on_each_member's_sign": {"agree": 3, "disagree": 0}, "on_each_pair's_order": {"agree": 3, "disagree": 0}}, "r²SCAN against r²SCAN+rVV10": {"on_each_member's_sign": {"agree": 3, "disagree": 0}, "on_each_pair's_order": {"agree": 3, "disagree": 0}, "mean_difference": -0.238, "mean_absolute_difference_as_percent_of_the_mean_size": 6.4, "mean_absolute_difference_in_changes_between_members_as_percent_of_their_mean_size": 3.7}, "PBEsol against r²SCAN+rVV10": {"on_each_member's_sign": {"agree": 3, "disagree": 0}, "on_each_pair's_order": {"agree": 3, "disagree": 0}, "mean_difference": -0.545, "mean_absolute_difference_as_percent_of_the_mean_size": 14.7, "mean_absolute_difference_in_changes_between_members_as_percent_of_their_mean_size": 18.9}, "LDA against r²SCAN+rVV10": {"on_each_member's_sign": {"agree": 3, "disagree": 0}, "on_each_pair's_order": {"agree": 3, "disagree": 0}, "mean_difference": -0.239, "mean_absolute_difference_as_percent_of_the_mean_size": 6.4, "mean_absolute_difference_in_changes_between_members_as_percent_of_their_mean_size": 13.2}, "one-shot HSE06 against r²SCAN+rVV10": {"on_each_member's_sign": {"agree": 3, "disagree": 0}, "on_each_pair's_order": {"agree": 3, "disagree": 0}, "mean_difference": -0.501, "mean_absolute_difference_as_percent_of_the_mean_size": 13.5, "mean_absolute_difference_in_changes_between_members_as_percent_of_their_mean_size": 12.9}, "HSE06 against r²SCAN+rVV10": {"on_each_member's_sign": {"agree": 3, "disagree": 0}, "on_each_pair's_order": {"agree": 3, "disagree": 0}, "mean_difference": -0.5, "mean_absolute_difference_as_percent_of_the_mean_size": 13.5, "mean_absolute_difference_in_changes_between_members_as_percent_of_their_mean_size": 12.9}}}, {"quantity": "the film's energy over the compound's usual crystal, against free NH3 and H2O at 0 K, in meV per cation", "methods_and_checks": ["Single points, in VASP unless another code is named, on r²SCAN+rVV10 structures that the learned potential PET-MAD searched, at 0 K with static nuclei. One-shot HSE06 is HSE06's energy and levels on r²SCAN+rVV10's orbitals, without self-consistency. It hasn't been checked against measurements. A search with twice the effort, from another seed, found a lower form, by over 0.02 J/m², in 3 of 34 films with an ending or moved ions that keep their phase. The largest gain was 0.09 J/m², or 8% of their mean surface energy. The records give the forms so found, but a film with no such start may have missed as much."], "members": [{"member": "1 × (O replaced by NH) on each face", "note": "A film that we count as having left this phase is 0.44 J/m² lower in r²SCAN+rVV10. Any faces with which it leaves its phase are passed over, so its faces needn't be those that it has at other thicknesses. The bare film that its change counts from is only metastable, 0.37 J/m² over one that has left the phase, in r²SCAN+rVV10.", "r²SCAN+rVV10": 825.2, "r²SCAN": 773.1, "PBEsol": 748.3, "LDA": 819.2, "one-shot HSE06": 745.7, "HSE06": 746.6}, {"member": "2 × (O replaced by NH) on each face", "note": "The bare film that its change counts from is only metastable, 0.37 J/m² over one that has left the phase, in r²SCAN+rVV10.", "r²SCAN+rVV10": 925.5, "r²SCAN": 886.2, "PBEsol": 795.1, "LDA": 836.1, "one-shot HSE06": 829.5, "HSE06": 829.3}, {"member": "1 × (3 O replaced by 2 N) on each face", "note": "The bare film that its change counts from is only metastable, 0.37 J/m² over one that has left the phase, in r²SCAN+rVV10.", "r²SCAN+rVV10": 1456.7, "r²SCAN": 1394.2, "PBEsol": 1260.3, "LDA": 1368.1, "one-shot HSE06": 1296.1, "HSE06": 1296.9}], "agreement": {"margin": 3.0, "all methods": {"on_each_member's_sign": {"agree": 3, "disagree": 0}, "on_each_pair's_order": {"agree": 3, "disagree": 0}}, "r²SCAN against r²SCAN+rVV10": {"on_each_member's_sign": {"agree": 3, "disagree": 0}, "on_each_pair's_order": {"agree": 3, "disagree": 0}, "mean_difference": -51.3, "mean_absolute_difference_as_percent_of_the_mean_size": 4.8, "mean_absolute_difference_in_changes_between_members_as_percent_of_their_mean_size": 3.7}, "PBEsol against r²SCAN+rVV10": {"on_each_member's_sign": {"agree": 3, "disagree": 0}, "on_each_pair's_order": {"agree": 3, "disagree": 0}, "mean_difference": -135.0, "mean_absolute_difference_as_percent_of_the_mean_size": 12.6, "mean_absolute_difference_in_changes_between_members_as_percent_of_their_mean_size": 18.9}, "LDA against r²SCAN+rVV10": {"on_each_member's_sign": {"agree": 3, "disagree": 0}, "on_each_pair's_order": {"agree": 3, "disagree": 0}, "mean_difference": -61.3, "mean_absolute_difference_as_percent_of_the_mean_size": 5.7, "mean_absolute_difference_in_changes_between_members_as_percent_of_their_mean_size": 13.2}, "one-shot HSE06 against r²SCAN+rVV10": {"on_each_member's_sign": {"agree": 3, "disagree": 0}, "on_each_pair's_order": {"agree": 3, "disagree": 0}, "mean_difference": -112.0, "mean_absolute_difference_as_percent_of_the_mean_size": 10.5, "mean_absolute_difference_in_changes_between_members_as_percent_of_their_mean_size": 12.8}, "HSE06 against r²SCAN+rVV10": {"on_each_member's_sign": {"agree": 3, "disagree": 0}, "on_each_pair's_order": {"agree": 3, "disagree": 0}, "mean_difference": -112.0, "mean_absolute_difference_as_percent_of_the_mean_size": 10.4, "mean_absolute_difference_in_changes_between_members_as_percent_of_their_mean_size": 12.9}}}, {"quantity": "the energy of the change from the bare film, against free NH3 and H2O at 0 K, in eV for each (O replaced by NH)", "methods_and_checks": ["Single points, in VASP unless another code is named, on r²SCAN+rVV10 structures that the learned potential PET-MAD searched, at 0 K with static nuclei. One-shot HSE06 is HSE06's energy and levels on r²SCAN+rVV10's orbitals, without self-consistency. It hasn't been checked against measurements. A search with twice the effort, from another seed, found a lower form, by over 0.02 J/m², in 3 of 34 films with an ending or moved ions that keep their phase. The largest gain was 0.09 J/m², or 8% of their mean surface energy. The records give the forms so found, but a film with no such start may have missed as much."], "members": [{"member": "1 × (O replaced by NH) on each face", "note": "A film that we count as having left this phase is 0.44 J/m² lower in r²SCAN+rVV10. Any faces with which it leaves its phase are passed over, so its faces needn't be those that it has at other thicknesses. The bare film that its change counts from is only metastable, 0.37 J/m² over one that has left the phase, in r²SCAN+rVV10.", "r²SCAN+rVV10": 1.24, "r²SCAN": 1.222, "PBEsol": 1.316, "LDA": 1.446, "one-shot HSE06": 1.174, "HSE06": 1.183}, {"member": "2 × (O replaced by NH) on each face", "note": "The bare film that its change counts from is only metastable, 0.37 J/m² over one that has left the phase, in r²SCAN+rVV10.", "r²SCAN+rVV10": 0.921, "r²SCAN": 0.95, "PBEsol": 0.798, "LDA": 0.774, "one-shot HSE06": 0.839, "HSE06": 0.839}], "agreement": {"margin": 0.03, "all methods": {"on_each_member's_sign": {"agree": 2, "disagree": 0}, "on_each_pair's_order": {"agree": 1, "disagree": 0}}, "r²SCAN against r²SCAN+rVV10": {"on_each_member's_sign": {"agree": 2, "disagree": 0}, "on_each_pair's_order": {"agree": 1, "disagree": 0}, "mean_difference": 0.0055, "mean_absolute_difference_as_percent_of_the_mean_size": 2.2, "mean_absolute_difference_in_changes_between_members_as_percent_of_their_mean_size": 14.7}, "PBEsol against r²SCAN+rVV10": {"on_each_member's_sign": {"agree": 2, "disagree": 0}, "on_each_pair's_order": {"agree": 1, "disagree": 0}, "mean_difference": -0.0235, "mean_absolute_difference_as_percent_of_the_mean_size": 9.2, "mean_absolute_difference_in_changes_between_members_as_percent_of_their_mean_size": 62.4}, "LDA against r²SCAN+rVV10": {"on_each_member's_sign": {"agree": 2, "disagree": 0}, "on_each_pair's_order": {"agree": 1, "disagree": 0}, "mean_difference": 0.0295, "mean_absolute_difference_as_percent_of_the_mean_size": 16.3, "mean_absolute_difference_in_changes_between_members_as_percent_of_their_mean_size": 110.7}, "one-shot HSE06 against r²SCAN+rVV10": {"on_each_member's_sign": {"agree": 2, "disagree": 0}, "on_each_pair's_order": {"agree": 1, "disagree": 0}, "mean_difference": -0.074, "mean_absolute_difference_as_percent_of_the_mean_size": 6.8, "mean_absolute_difference_in_changes_between_members_as_percent_of_their_mean_size": 5.0}, "HSE06 against r²SCAN+rVV10": {"on_each_member's_sign": {"agree": 2, "disagree": 0}, "on_each_pair's_order": {"agree": 1, "disagree": 0}, "mean_difference": -0.0695, "mean_absolute_difference_as_percent_of_the_mean_size": 6.4, "mean_absolute_difference_in_changes_between_members_as_percent_of_their_mean_size": 7.8}}}, {"quantity": "the mean surface energy of its two faces, against free O2 at 0 K, in J/m²", "methods_and_checks": ["Single points, in VASP unless another code is named, on r²SCAN+rVV10 structures that the learned potential PET-MAD searched, at 0 K with static nuclei. One-shot HSE06 is HSE06's energy and levels on r²SCAN+rVV10's orbitals, without self-consistency. It hasn't been checked against measurements. A search with twice the effort, from another seed, found a lower form, by over 0.02 J/m², in 3 of 34 films with an ending or moved ions that keep their phase. The largest gain was 0.09 J/m², or 8% of their mean surface energy. The records give the forms so found, but a film with no such start may have missed as much."], "members": [{"member": "1 × (O added as a peroxide) on each face", "note": "The bare film that its change counts from is only metastable, 0.37 J/m² over one that has left the phase, in r²SCAN+rVV10.", "r²SCAN+rVV10": 2.114, "r²SCAN": 1.918, "PBEsol": 1.778, "LDA": 1.916, "one-shot HSE06": 1.906, "HSE06": 1.898}, {"member": "2 × (O added as a peroxide) on each face", "note": "The bare film that its change counts from is only metastable, 0.37 J/m² over one that has left the phase, in r²SCAN+rVV10.", "r²SCAN+rVV10": 2.187, "r²SCAN": 2.063, "PBEsol": 1.752, "LDA": 1.646, "one-shot HSE06": 2.068, "HSE06": 2.054}], "agreement": {"margin": 0.02, "all methods": {"on_each_member's_sign": {"agree": 2, "disagree": 0}, "on_each_pair's_order": {"agree": 0, "disagree": 1}}, "r²SCAN against r²SCAN+rVV10": {"on_each_member's_sign": {"agree": 2, "disagree": 0}, "on_each_pair's_order": {"agree": 1, "disagree": 0}, "mean_difference": -0.16, "mean_absolute_difference_as_percent_of_the_mean_size": 7.4, "mean_absolute_difference_in_changes_between_members_as_percent_of_their_mean_size": 98.6}, "PBEsol against r²SCAN+rVV10": {"on_each_member's_sign": {"agree": 2, "disagree": 0}, "on_each_pair's_order": {"agree": 0, "disagree": 1}, "mean_difference": -0.385, "mean_absolute_difference_as_percent_of_the_mean_size": 17.9, "mean_absolute_difference_in_changes_between_members_as_percent_of_their_mean_size": 135.6}, "LDA against r²SCAN+rVV10": {"on_each_member's_sign": {"agree": 2, "disagree": 0}, "on_each_pair's_order": {"agree": 0, "disagree": 1}, "mean_difference": -0.369, "mean_absolute_difference_as_percent_of_the_mean_size": 17.2, "mean_absolute_difference_in_changes_between_members_as_percent_of_their_mean_size": 469.9}, "one-shot HSE06 against r²SCAN+rVV10": {"on_each_member's_sign": {"agree": 2, "disagree": 0}, "on_each_pair's_order": {"agree": 1, "disagree": 0}, "mean_difference": -0.163, "mean_absolute_difference_as_percent_of_the_mean_size": 7.6, "mean_absolute_difference_in_changes_between_members_as_percent_of_their_mean_size": 121.9}, "HSE06 against r²SCAN+rVV10": {"on_each_member's_sign": {"agree": 2, "disagree": 0}, "on_each_pair's_order": {"agree": 1, "disagree": 0}, "mean_difference": -0.174, "mean_absolute_difference_as_percent_of_the_mean_size": 8.1, "mean_absolute_difference_in_changes_between_members_as_percent_of_their_mean_size": 113.7}}}, {"quantity": "the film's energy over the compound's usual crystal, against free O2 at 0 K, in meV per cation", "methods_and_checks": ["Single points, in VASP unless another code is named, on r²SCAN+rVV10 structures that the learned potential PET-MAD searched, at 0 K with static nuclei. One-shot HSE06 is HSE06's energy and levels on r²SCAN+rVV10's orbitals, without self-consistency. It hasn't been checked against measurements. A search with twice the effort, from another seed, found a lower form, by over 0.02 J/m², in 3 of 34 films with an ending or moved ions that keep their phase. The largest gain was 0.09 J/m², or 8% of their mean surface energy. The records give the forms so found, but a film with no such start may have missed as much."], "members": [{"member": "1 × (O added as a peroxide) on each face", "note": "The bare film that its change counts from is only metastable, 0.37 J/m² over one that has left the phase, in r²SCAN+rVV10.", "r²SCAN+rVV10": 624.4, "r²SCAN": 584.8, "PBEsol": 548.3, "LDA": 574.4, "one-shot HSE06": 594.0, "HSE06": 592.1}, {"member": "2 × (O added as a peroxide) on each face", "note": "The bare film that its change counts from is only metastable, 0.37 J/m² over one that has left the phase, in r²SCAN+rVV10.", "r²SCAN+rVV10": 644.7, "r²SCAN": 625.3, "PBEsol": 540.8, "LDA": 499.3, "one-shot HSE06": 639.2, "HSE06": 635.5}], "agreement": {"margin": 3.0, "all methods": {"on_each_member's_sign": {"agree": 2, "disagree": 0}, "on_each_pair's_order": {"agree": 0, "disagree": 1}}, "r²SCAN against r²SCAN+rVV10": {"on_each_member's_sign": {"agree": 2, "disagree": 0}, "on_each_pair's_order": {"agree": 1, "disagree": 0}, "mean_difference": -29.5, "mean_absolute_difference_as_percent_of_the_mean_size": 4.6, "mean_absolute_difference_in_changes_between_members_as_percent_of_their_mean_size": 99.5}, "PBEsol against r²SCAN+rVV10": {"on_each_member's_sign": {"agree": 2, "disagree": 0}, "on_each_pair's_order": {"agree": 0, "disagree": 1}, "mean_difference": -90.0, "mean_absolute_difference_as_percent_of_the_mean_size": 14.2, "mean_absolute_difference_in_changes_between_members_as_percent_of_their_mean_size": 136.9}, "LDA against r²SCAN+rVV10": {"on_each_member's_sign": {"agree": 2, "disagree": 0}, "on_each_pair's_order": {"agree": 0, "disagree": 1}, "mean_difference": -97.7, "mean_absolute_difference_as_percent_of_the_mean_size": 15.4, "mean_absolute_difference_in_changes_between_members_as_percent_of_their_mean_size": 470.0}, "one-shot HSE06 against r²SCAN+rVV10": {"on_each_member's_sign": {"agree": 2, "disagree": 0}, "on_each_pair's_order": {"agree": 1, "disagree": 0}, "mean_difference": -17.9, "mean_absolute_difference_as_percent_of_the_mean_size": 2.8, "mean_absolute_difference_in_changes_between_members_as_percent_of_their_mean_size": 122.7}, "HSE06 against r²SCAN+rVV10": {"on_each_member's_sign": {"agree": 2, "disagree": 0}, "on_each_pair's_order": {"agree": 1, "disagree": 0}, "mean_difference": -20.8, "mean_absolute_difference_as_percent_of_the_mean_size": 3.3, "mean_absolute_difference_in_changes_between_members_as_percent_of_their_mean_size": 113.8}}}, {"quantity": "the energy of the change from the bare film, against free O2 at 0 K, in eV for each (O added as a peroxide)", "methods_and_checks": ["Single points, in VASP unless another code is named, on r²SCAN+rVV10 structures that the learned potential PET-MAD searched, at 0 K with static nuclei. One-shot HSE06 is HSE06's energy and levels on r²SCAN+rVV10's orbitals, without self-consistency. It hasn't been checked against measurements. A search with twice the effort, from another seed, found a lower form, by over 0.02 J/m², in 3 of 34 films with an ending or moved ions that keep their phase. The largest gain was 0.09 J/m², or 8% of their mean surface energy. The records give the forms so found, but a film with no such start may have missed as much."], "members": [{"member": "1 × (O added as a peroxide) on each face", "note": "The bare film that its change counts from is only metastable, 0.37 J/m² over one that has left the phase, in r²SCAN+rVV10.", "r²SCAN+rVV10": 0.035, "r²SCAN": 0.092, "PBEsol": 0.116, "LDA": -0.023, "one-shot HSE06": 0.264, "HSE06": 0.256}, {"member": "2 × (O added as a peroxide) on each face", "note": "The bare film that its change counts from is only metastable, 0.37 J/m² over one that has left the phase, in r²SCAN+rVV10.", "r²SCAN+rVV10": 0.078, "r²SCAN": 0.168, "PBEsol": 0.036, "LDA": -0.237, "one-shot HSE06": 0.268, "HSE06": 0.258}], "agreement": {"margin": 0.03, "all methods": {"on_each_member's_sign": {"agree": 0, "disagree": 1, "too_close_to_tell": 1}, "on_each_pair's_order": {"agree": 0, "disagree": 1}}, "r²SCAN against r²SCAN+rVV10": {"on_each_member's_sign": {"agree": 2, "disagree": 0}, "on_each_pair's_order": {"agree": 1, "disagree": 0}, "mean_difference": 0.0735, "mean_absolute_difference_as_percent_of_the_mean_size": 130.1, "mean_absolute_difference_in_changes_between_members_as_percent_of_their_mean_size": 76.7}, "PBEsol against r²SCAN+rVV10": {"on_each_member's_sign": {"agree": 2, "disagree": 0}, "on_each_pair's_order": {"agree": 0, "disagree": 1}, "mean_difference": 0.0195, "mean_absolute_difference_as_percent_of_the_mean_size": 108.8, "mean_absolute_difference_in_changes_between_members_as_percent_of_their_mean_size": 286.0}, "LDA against r²SCAN+rVV10": {"on_each_member's_sign": {"agree": 0, "disagree": 1, "too_close_to_tell": 1}, "on_each_pair's_order": {"agree": 0, "disagree": 1}, "mean_difference": -0.186, "mean_absolute_difference_as_percent_of_the_mean_size": 330.1, "mean_absolute_difference_in_changes_between_members_as_percent_of_their_mean_size": 597.7}, "one-shot HSE06 against r²SCAN+rVV10": {"on_each_member's_sign": {"agree": 2, "disagree": 0}, "on_each_pair's_order": {"agree": 0, "disagree": 0, "too_close_to_tell": 1}, "mean_difference": 0.21, "mean_absolute_difference_as_percent_of_the_mean_size": 370.8, "mean_absolute_difference_in_changes_between_members_as_percent_of_their_mean_size": 90.7}, "HSE06 against r²SCAN+rVV10": {"on_each_member's_sign": {"agree": 2, "disagree": 0}, "on_each_pair's_order": {"agree": 0, "disagree": 0, "too_close_to_tell": 1}, "mean_difference": 0.201, "mean_absolute_difference_as_percent_of_the_mean_size": 354.9, "mean_absolute_difference_in_changes_between_members_as_percent_of_their_mean_size": 95.3}}}]}